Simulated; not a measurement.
{"material": "Al in Mo at 650 K", "family": "solutes at the grain boundaries of liners, plugs and other chip metals", "design": {"metal": "Mo", "solute": "Al", "kelvin": 650}, "subject": "A solute's segregation to high-angle grain boundaries of a metal", "method": "The DFT code: r²SCAN with PAW at 420 eV and Gaussian smearing of 0.2 eV, extrapolated to none, with spin where the host is Co, and a starting spin on solutes that may keep one. One solute lies in a crystal of 96 to 128 atoms, or at one of three high-angle boundaries in a periodic bicrystal of 80 to 112. The learned potential PET-OMat (or PET-MAD, for Ti, and for O and F in Co, Mo and W) picks up to four sites at each, and DFT relaxes them. The boundaries' widths, the harmonic vibrations and the thermal expansion come from such a potential. White and Coghlan's isotherm combines the sites. Each energy is corrected, from DFT's stress, for the strain that the cell would release if the grain could swell or the boundary widen. The boundary's stiffness is the potential's.", "check_against_measurements": {"summary": "No usable free energy of one solute was found measured in any of these metals, so the checks are on others. On fourteen pairs in Cu, Ni, Al, Pt and Nb, the change between two solutes was 0.28 eV off, against 0.46 for predicting no change, and on ten in Fe it was 0.55 against 0.35, mostly since P and S were 1.1 and 0.7 eV too strong, with nearly every large change in the right direction. The measured values were about 0.6 of ours, so the error grows with the strength. Four pairs in hcp metals were checked, which is too few for a verdict. Ca and Y in Mg (−0.37 and −0.25 eV) were near the −0.32 and −0.27 that we derived from single boundaries' profiles (Mouhib 2024, whose own value from the peak is about −0.16, and Robson 2016). Co and Cr in Zr were too strong by 1.2 and 0.5 eV, against tracer diffusion's −0.07 and 0 (Corvalán Moya 2007), and the cause is unchecked. In an as-grown Ru film, which needn't be at equilibrium, one impurity that segregates in our calculation wasn't enriched at the boundaries (Wang and co-workers). Nothing checks the deepest site or the added volume, and the clean boundaries' energies, which the reports print, failed a check against hot metals, by threefold in W and Mo.", "properties": {"free energy of segregation to the boundaries": {"bar": "unchecked", "least_change_taken_as_resolved": "0.7 eV"}}, "failed": {"a clean boundary's energy": "an error in a change of 0.60 in the logarithm, against a bar of 0.30 and 0.50 for predicting no change"}}, "limits": "Three ordered boundaries stand for a polycrystal's. The sites fill independently, so solutes neither attract nor repel one another, beyond their own images 5 to 10 Å away. Whether the solute would dissolve or precipitate isn't tested. A site is set aside if the boundary rebuilds around it and stays so without the solute. In the small cell one grain can slide about 1 Å towards a solute. Such sites are kept, and their number is rough. A solute with no preference comes out near −0.05 eV, since the sites that are counted can make several monolayers. The boundaries in Ti, hcp Co and Au include twins or other boundaries of low energy, since some that are more general rebuild in the potential. r²SCAN in the DFT code gives hcp Co a fault of −75 mJ/m², against a measured 27 (Korner 1983), and magnetises Pd, which is held nonmagnetic here. The causes are unchecked. A solute with spin starts from one state in each cell, and no lower one is sought. In test cells of non-magnetic metals, of which only Cu's had a grain boundary, other starts lowered none by more than 0.13 eV, except Co in Au (0.7 eV). At the twist boundaries of Ti and hcp Co, the k-mesh lacks some of the cell's symmetry along its long axis, which the DFT code may warn of. The effect wasn't measured.", "values": [{"property": "volume that one dissolved atom adds", "value": -1.375, "unit": "Å³"}, {"property": "free energy of segregation to the boundaries", "value": -0.236, "unit": "eV"}, {"property": "segregation energy at the deepest site that was calculated", "value": -0.445, "unit": "eV"}], "free_energy_of_segregation_eV_by_kelvin": {"400": -0.221, "500": -0.227, "600": -0.233, "700": -0.239, "800": -0.247, "900": -0.256}, "report": "Mo is bcc here, with a = 3.151 Å and a bulk modulus of 271 GPa.\nIn the grain, Al (in place of one Mo, 14 neighbours at 2.76–3.11 Å and the next at 4.46) changes the volume by -1.37 Å³, or -9% of one Mo atom's. The learned potential PET-OMat relaxed that cell, and r²SCAN relaxed it further.\nThe energy to move one Al from the grain to each site, without vibrations, so that a negative one attracts it. The learned potential PET-OMat picked and first relaxed these sites, and r²SCAN in the DFT code relaxed them further wherever its forces asked for that. A site's number names a place in that clean boundary, and is the same for every solute in this metal. Its count can take in other sites that are nearly alike.\n  Σ3(111) tilt, clean 2.05 J/m² at 0 K:\n    -0.21 eV, counted as 11.6 sites/nm² (in place of one Mo, 0.1 Å from site 1, with like sites only 2.45 Å apart, 11 neighbours at 2.48–2.98 Å and the next at 4.05)\n    +0.01 eV, counted as 11.6 sites/nm² (in place of one Mo, 0.1 Å from site 2, 13 neighbours at 2.71–3.24 Å and the next at 3.85)\n    +0.03 eV, counted as 11.6 sites/nm² (in place of one Mo, 0.0 Å from site 4, 14 neighbours at 2.77–3.14 Å and the next at 4.44)\n  Σ5(310) tilt, clean 1.83 J/m² at 0 K:\n    -0.14 eV, counted as 12.7 sites/nm² (in place of one Mo, 0.1 Å from site 2, with like sites only 2.54 Å apart, 13 neighbours at 2.58–3.41 Å and the next at 4.04)\n    +0.02 eV, counted as 6.4 sites/nm² (in place of one Mo, 0.1 Å from site 1, 14 neighbours at 2.65–3.31 Å and the next at 4.14)\n    +0.09 eV, counted as 12.7 sites/nm² (in place of one Mo, 0.1 Å from site 3, 13 neighbours at 2.71–3.15 Å and the next at 4.04)\n  Σ5(210) tilt, clean 2.24 J/m² at 0 K:\n    -0.44 eV, counted as 4.5 sites/nm² (in place of one Mo, 0.2 Å from site 1, 12 neighbours at 2.56–3.19 Å and the next at 4.19)\n    -0.23 eV, counted as 4.5 sites/nm² (in place of one Mo, 0.1 Å from site 3, 12 neighbours at 2.58–3.28 Å and the next at 3.79)\n    -0.20 eV, counted as 4.5 sites/nm² (in place of one Mo, 0.1 Å from site 4, 12 neighbours at 2.57–3.23 Å and the next at 3.81)\n    -0.15 eV, counted as 4.5 sites/nm² (interstitial, 10 neighbours at 2.46–2.91 Å and the next at 3.98)\nTo the three boundaries together, at 650 K and a quarter of a monolayer, the free energy of segregation is -0.24 eV. It would be -0.22 without the vibrations and thermal expansion, which are the learned potential's, on the structures that it relaxed.", "cells": [{"cell": "clean grain", "k_mesh": [6, 6, 6], "energy_eV": -635852.1504372944, "stress_GPa": [[0.0661, 0.0, -0.0], [0.0, 0.0661, 0.0], [-0.0, 0.0, 0.0661]], "total_site_moment_bohr_magnetons": 0.0, "start_made_by": "the ideal lattice", "start_angstrom": {"symbols": ["Mo", "Mo", "Mo", "Mo", "Mo", "Mo", "Mo", "Mo", "Mo", "Mo", "Mo", "Mo", "Mo", "Mo", "Mo", "Mo", "Mo", "Mo", "Mo", "Mo", "Mo", "Mo", "Mo", "Mo", "Mo", "Mo", "Mo", "Mo", "Mo", "Mo", "Mo", "Mo", "Mo", "Mo", "Mo", "Mo", "Mo", "Mo", "Mo", "Mo", "Mo", "Mo", "Mo", "Mo", "Mo", "Mo", "Mo", "Mo", "Mo", "Mo", "Mo", "Mo", "Mo", "Mo", "Mo", "Mo", "Mo", "Mo", "Mo", "Mo", "Mo", "Mo", "Mo", "Mo", "Mo", "Mo", "Mo", "Mo", "Mo", "Mo", "Mo", "Mo", "Mo", "Mo", "Mo", "Mo", "Mo", "Mo", "Mo", "Mo", "Mo", "Mo", "Mo", "Mo", "Mo", "Mo", "Mo", "Mo", "Mo", "Mo", "Mo", "Mo", "Mo", "Mo", "Mo", "Mo", "Mo", "Mo", "Mo", "Mo", "Mo", "Mo", "Mo", "Mo", "Mo", "Mo", "Mo", "Mo", "Mo", "Mo", "Mo", "Mo", "Mo", "Mo", "Mo", "Mo", "Mo", "Mo", "Mo", "Mo", "Mo", "Mo", "Mo", "Mo", "Mo", "Mo", "Mo", "Mo"], "cell": [[12.6044, 0.0, 0.0], [0.0, 12.6044, 0.0], [0.0, 0.0, 12.6044]], "positions": [[0.0, 0.0, 0.0], [1.57555, 1.57555, 1.57555], [0.0, 0.0, 3.1511], [1.57555, 1.57555, 4.72665], [0.0, 0.0, 6.3022], [1.57555, 1.57555, 7.87775], [0.0, 0.0, 9.4533], [1.57555, 1.57555, 11.02885], [0.0, 3.1511, 0.0], [1.57555, 4.72665, 1.57555], [0.0, 3.1511, 3.1511], [1.57555, 4.72665, 4.72665], [0.0, 3.1511, 6.3022], [1.57555, 4.72665, 7.87775], [0.0, 3.1511, 9.4533], [1.57555, 4.72665, 11.02885], [0.0, 6.3022, 0.0], [1.57555, 7.87775, 1.57555], [0.0, 6.3022, 3.1511], [1.57555, 7.87775, 4.72665], [0.0, 6.3022, 6.3022], [1.57555, 7.87775, 7.87775], [0.0, 6.3022, 9.4533], [1.57555, 7.87775, 11.02885], [0.0, 9.4533, 0.0], [1.57555, 11.02885, 1.57555], [0.0, 9.4533, 3.1511], [1.57555, 11.02885, 4.72665], [0.0, 9.4533, 6.3022], [1.57555, 11.02885, 7.87775], [0.0, 9.4533, 9.4533], [1.57555, 11.02885, 11.02885], [3.1511, 0.0, 0.0], [4.72665, 1.57555, 1.57555], [3.1511, 0.0, 3.1511], [4.72665, 1.57555, 4.72665], [3.1511, 0.0, 6.3022], [4.72665, 1.57555, 7.87775], [3.1511, 0.0, 9.4533], [4.72665, 1.57555, 11.02885], [3.1511, 3.1511, 0.0], [4.72665, 4.72665, 1.57555], [3.1511, 3.1511, 3.1511], [4.72665, 4.72665, 4.72665], [3.1511, 3.1511, 6.3022], [4.72665, 4.72665, 7.87775], [3.1511, 3.1511, 9.4533], [4.72665, 4.72665, 11.02885], [3.1511, 6.3022, 0.0], [4.72665, 7.87775, 1.57555], [3.1511, 6.3022, 3.1511], [4.72665, 7.87775, 4.72665], [3.1511, 6.3022, 6.3022], [4.72665, 7.87775, 7.87775], [3.1511, 6.3022, 9.4533], [4.72665, 7.87775, 11.02885], [3.1511, 9.4533, 0.0], [4.72665, 11.02885, 1.57555], [3.1511, 9.4533, 3.1511], [4.72665, 11.02885, 4.72665], [3.1511, 9.4533, 6.3022], [4.72665, 11.02885, 7.87775], [3.1511, 9.4533, 9.4533], [4.72665, 11.02885, 11.02885], [6.3022, 0.0, 0.0], [7.87775, 1.57555, 1.57555], [6.3022, 0.0, 3.1511], [7.87775, 1.57555, 4.72665], [6.3022, 0.0, 6.3022], [7.87775, 1.57555, 7.87775], [6.3022, 0.0, 9.4533], [7.87775, 1.57555, 11.02885], [6.3022, 3.1511, 0.0], [7.87775, 4.72665, 1.57555], [6.3022, 3.1511, 3.1511], [7.87775, 4.72665, 4.72665], [6.3022, 3.1511, 6.3022], [7.87775, 4.72665, 7.87775], [6.3022, 3.1511, 9.4533], [7.87775, 4.72665, 11.02885], [6.3022, 6.3022, 0.0], [7.87775, 7.87775, 1.57555], [6.3022, 6.3022, 3.1511], [7.87775, 7.87775, 4.72665], [6.3022, 6.3022, 6.3022], [7.87775, 7.87775, 7.87775], [6.3022, 6.3022, 9.4533], [7.87775, 7.87775, 11.02885], [6.3022, 9.4533, 0.0], [7.87775, 11.02885, 1.57555], [6.3022, 9.4533, 3.1511], [7.87775, 11.02885, 4.72665], [6.3022, 9.4533, 6.3022], [7.87775, 11.02885, 7.87775], [6.3022, 9.4533, 9.4533], [7.87775, 11.02885, 11.02885], [9.4533, 0.0, 0.0], [11.02885, 1.57555, 1.57555], [9.4533, 0.0, 3.1511], [11.02885, 1.57555, 4.72665], [9.4533, 0.0, 6.3022], [11.02885, 1.57555, 7.87775], [9.4533, 0.0, 9.4533], [11.02885, 1.57555, 11.02885], [9.4533, 3.1511, 0.0], [11.02885, 4.72665, 1.57555], [9.4533, 3.1511, 3.1511], [11.02885, 4.72665, 4.72665], [9.4533, 3.1511, 6.3022], [11.02885, 4.72665, 7.87775], [9.4533, 3.1511, 9.4533], [11.02885, 4.72665, 11.02885], [9.4533, 6.3022, 0.0], [11.02885, 7.87775, 1.57555], [9.4533, 6.3022, 3.1511], [11.02885, 7.87775, 4.72665], [9.4533, 6.3022, 6.3022], [11.02885, 7.87775, 7.87775], [9.4533, 6.3022, 9.4533], [11.02885, 7.87775, 11.02885], [9.4533, 9.4533, 0.0], [11.02885, 11.02885, 1.57555], [9.4533, 9.4533, 3.1511], [11.02885, 11.02885, 4.72665], [9.4533, 9.4533, 6.3022], [11.02885, 11.02885, 7.87775], [9.4533, 9.4533, 9.4533], [11.02885, 11.02885, 11.02885]]}, "relaxed_by_dft_angstrom": {"symbols": ["Mo", "Mo", "Mo", "Mo", "Mo", "Mo", "Mo", "Mo", "Mo", "Mo", "Mo", "Mo", "Mo", "Mo", "Mo", "Mo", "Mo", "Mo", "Mo", "Mo", "Mo", "Mo", "Mo", "Mo", "Mo", "Mo", "Mo", "Mo", "Mo", "Mo", "Mo", "Mo", "Mo", "Mo", "Mo", "Mo", "Mo", "Mo", "Mo", "Mo", "Mo", "Mo", "Mo", "Mo", "Mo", "Mo", "Mo", "Mo", "Mo", "Mo", "Mo", "Mo", "Mo", "Mo", "Mo", "Mo", "Mo", "Mo", "Mo", "Mo", "Mo", "Mo", "Mo", "Mo", "Mo", "Mo", "Mo", "Mo", "Mo", "Mo", "Mo", "Mo", "Mo", "Mo", "Mo", "Mo", "Mo", "Mo", "Mo", "Mo", "Mo", "Mo", "Mo", "Mo", "Mo", "Mo", "Mo", "Mo", "Mo", "Mo", "Mo", "Mo", "Mo", "Mo", "Mo", "Mo", "Mo", "Mo", "Mo", "Mo", "Mo", "Mo", "Mo", "Mo", "Mo", "Mo", "Mo", "Mo", "Mo", "Mo", "Mo", "Mo", "Mo", "Mo", "Mo", "Mo", "Mo", "Mo", "Mo", "Mo", "Mo", "Mo", "Mo", "Mo", "Mo", "Mo", "Mo", "Mo"], "cell": [[12.6044, 0.0, 0.0], [0.0, 12.6044, 0.0], [0.0, 0.0, 12.6044]], "positions": [[0.0, 0.0, 0.0], [1.57555, 1.57555, 1.57555], [0.0, 0.0, 3.1511], [1.57555, 1.57555, 4.72665], [0.0, 0.0, 6.3022], [1.57555, 1.57555, 7.87775], [0.0, 0.0, 9.4533], [1.57555, 1.57555, 11.02885], [0.0, 3.1511, 0.0], [1.57555, 4.72665, 1.57555], [0.0, 3.1511, 3.1511], [1.57555, 4.72665, 4.72665], [0.0, 3.1511, 6.3022], [1.57555, 4.72665, 7.87775], [0.0, 3.1511, 9.4533], [1.57555, 4.72665, 11.02885], [0.0, 6.3022, 0.0], [1.57555, 7.87775, 1.57555], [0.0, 6.3022, 3.1511], [1.57555, 7.87775, 4.72665], [0.0, 6.3022, 6.3022], [1.57555, 7.87775, 7.87775], [0.0, 6.3022, 9.4533], [1.57555, 7.87775, 11.02885], [0.0, 9.4533, 0.0], [1.57555, 11.02885, 1.57555], [0.0, 9.4533, 3.1511], [1.57555, 11.02885, 4.72665], [0.0, 9.4533, 6.3022], [1.57555, 11.02885, 7.87775], [0.0, 9.4533, 9.4533], [1.57555, 11.02885, 11.02885], [3.1511, 0.0, 0.0], [4.72665, 1.57555, 1.57555], [3.1511, 0.0, 3.1511], [4.72665, 1.57555, 4.72665], [3.1511, 0.0, 6.3022], [4.72665, 1.57555, 7.87775], [3.1511, 0.0, 9.4533], [4.72665, 1.57555, 11.02885], [3.1511, 3.1511, 0.0], [4.72665, 4.72665, 1.57555], [3.1511, 3.1511, 3.1511], [4.72665, 4.72665, 4.72665], [3.1511, 3.1511, 6.3022], [4.72665, 4.72665, 7.87775], [3.1511, 3.1511, 9.4533], [4.72665, 4.72665, 11.02885], [3.1511, 6.3022, 0.0], [4.72665, 7.87775, 1.57555], [3.1511, 6.3022, 3.1511], [4.72665, 7.87775, 4.72665], [3.1511, 6.3022, 6.3022], [4.72665, 7.87775, 7.87775], [3.1511, 6.3022, 9.4533], [4.72665, 7.87775, 11.02885], [3.1511, 9.4533, 0.0], [4.72665, 11.02885, 1.57555], [3.1511, 9.4533, 3.1511], [4.72665, 11.02885, 4.72665], [3.1511, 9.4533, 6.3022], [4.72665, 11.02885, 7.87775], [3.1511, 9.4533, 9.4533], [4.72665, 11.02885, 11.02885], [6.3022, 0.0, 0.0], [7.87775, 1.57555, 1.57555], [6.3022, 0.0, 3.1511], [7.87775, 1.57555, 4.72665], [6.3022, 0.0, 6.3022], [7.87775, 1.57555, 7.87775], [6.3022, 0.0, 9.4533], [7.87775, 1.57555, 11.02885], [6.3022, 3.1511, 0.0], [7.87775, 4.72665, 1.57555], [6.3022, 3.1511, 3.1511], [7.87775, 4.72665, 4.72665], [6.3022, 3.1511, 6.3022], [7.87775, 4.72665, 7.87775], [6.3022, 3.1511, 9.4533], [7.87775, 4.72665, 11.02885], [6.3022, 6.3022, 0.0], [7.87775, 7.87775, 1.57555], [6.3022, 6.3022, 3.1511], [7.87775, 7.87775, 4.72665], [6.3022, 6.3022, 6.3022], [7.87775, 7.87775, 7.87775], [6.3022, 6.3022, 9.4533], [7.87775, 7.87775, 11.02885], [6.3022, 9.4533, 0.0], [7.87775, 11.02885, 1.57555], [6.3022, 9.4533, 3.1511], [7.87775, 11.02885, 4.72665], [6.3022, 9.4533, 6.3022], [7.87775, 11.02885, 7.87775], [6.3022, 9.4533, 9.4533], [7.87775, 11.02885, 11.02885], [9.4533, 0.0, 0.0], [11.02885, 1.57555, 1.57555], [9.4533, 0.0, 3.1511], [11.02885, 1.57555, 4.72665], [9.4533, 0.0, 6.3022], [11.02885, 1.57555, 7.87775], [9.4533, 0.0, 9.4533], [11.02885, 1.57555, 11.02885], [9.4533, 3.1511, 0.0], [11.02885, 4.72665, 1.57555], [9.4533, 3.1511, 3.1511], [11.02885, 4.72665, 4.72665], [9.4533, 3.1511, 6.3022], [11.02885, 4.72665, 7.87775], [9.4533, 3.1511, 9.4533], [11.02885, 4.72665, 11.02885], [9.4533, 6.3022, 0.0], [11.02885, 7.87775, 1.57555], [9.4533, 6.3022, 3.1511], [11.02885, 7.87775, 4.72665], [9.4533, 6.3022, 6.3022], [11.02885, 7.87775, 7.87775], [9.4533, 6.3022, 9.4533], [11.02885, 7.87775, 11.02885], [9.4533, 9.4533, 0.0], [11.02885, 11.02885, 1.57555], [9.4533, 9.4533, 3.1511], [11.02885, 11.02885, 4.72665], [9.4533, 9.4533, 6.3022], [11.02885, 11.02885, 7.87775], [9.4533, 9.4533, 9.4533], [11.02885, 11.02885, 11.02885]]}}, {"cell": "grain with one Al", "site": "in place of one Mo, 14 neighbours at 2.76–3.11 Å and the next at 4.46", "energy_from_the_grain_eV": 0.0, "k_mesh": [6, 6, 6], "energy_eV": -631425.6101712922, "stress_GPa": [[0.252, -0.0, -0.0], [-0.0, 0.252, -0.0], [-0.0, -0.0, 0.252]], "total_site_moment_bohr_magnetons": 0.0, "start_made_by": "relaxation in the learned potential PET-OMat", "start_angstrom": {"symbols": ["Al", "Mo", "Mo", "Mo", "Mo", "Mo", "Mo", "Mo", "Mo", "Mo", "Mo", "Mo", "Mo", "Mo", "Mo", "Mo", "Mo", "Mo", "Mo", "Mo", "Mo", "Mo", "Mo", "Mo", "Mo", "Mo", "Mo", "Mo", "Mo", "Mo", "Mo", "Mo", "Mo", "Mo", "Mo", "Mo", "Mo", "Mo", "Mo", "Mo", "Mo", "Mo", "Mo", "Mo", "Mo", "Mo", "Mo", "Mo", "Mo", "Mo", "Mo", "Mo", "Mo", "Mo", "Mo", "Mo", "Mo", "Mo", "Mo", "Mo", "Mo", "Mo", "Mo", "Mo", "Mo", "Mo", "Mo", "Mo", "Mo", "Mo", "Mo", "Mo", "Mo", "Mo", "Mo", "Mo", "Mo", "Mo", "Mo", "Mo", "Mo", "Mo", "Mo", "Mo", "Mo", "Mo", "Mo", "Mo", "Mo", "Mo", "Mo", "Mo", "Mo", "Mo", "Mo", "Mo", "Mo", "Mo", "Mo", "Mo", "Mo", "Mo", "Mo", "Mo", "Mo", "Mo", "Mo", "Mo", "Mo", "Mo", "Mo", "Mo", "Mo", "Mo", "Mo", "Mo", "Mo", "Mo", "Mo", "Mo", "Mo", "Mo", "Mo", "Mo", "Mo", "Mo", "Mo", "Mo"], "cell": [[12.6044, 0.0, 0.0], [0.0, 12.6044, 0.0], [0.0, 0.0, 12.6044]], "positions": [[0.000457, 0.001355, 0.004553], [1.592509, 1.593407, 1.596604], [0.000457, 0.001355, 3.116556], [1.575072, 1.57597, 4.734552], [0.000457, 0.001355, 6.306753], [1.575072, 1.57597, 7.878953], [0.000457, 0.001355, 9.496949], [1.592509, 1.593407, 11.016901], [0.000457, 3.113359, 0.004553], [1.575072, 4.731355, 1.579167], [0.000457, 3.152079, 3.155276], [1.575256, 4.727328, 4.730526], [0.000457, 3.150863, 6.306753], [1.575256, 4.727328, 7.88298], [0.000457, 3.152079, 9.458229], [1.575072, 4.731355, 11.034339], [0.000457, 6.303555, 0.004553], [1.575072, 7.875756, 1.579167], [0.000457, 6.303555, 3.154061], [1.575256, 7.879782, 4.730526], [0.000457, 6.303555, 6.306753], [1.575256, 7.879782, 7.88298], [0.000457, 6.303555, 9.459445], [1.575072, 7.875756, 11.034339], [0.000457, 9.493752, 0.004553], [1.592509, 11.013704, 1.596604], [0.000457, 9.455032, 3.155276], [1.575072, 11.031141, 4.734552], [0.000457, 9.456248, 6.306753], [1.575072, 11.031141, 7.878953], [0.000457, 9.455032, 9.458229], [1.592509, 11.013704, 11.016901], [3.112461, 0.001355, 0.004553], [4.730457, 1.57597, 1.579167], [3.151181, 0.001355, 3.155276], [4.72643, 1.576155, 4.730526], [3.149965, 0.001355, 6.306753], [4.72643, 1.576155, 7.88298], [3.151181, 0.001355, 9.458229], [4.730457, 1.57597, 11.034339], [3.151181, 3.152079, 0.004553], [4.72643, 4.727328, 1.579352], [3.149472, 3.15037, 3.153568], [4.728413, 4.729311, 4.732509], [3.149959, 3.150857, 6.306753], [4.728413, 4.729311, 7.880997], [3.149472, 3.15037, 9.459938], [4.72643, 4.727328, 11.034154], [3.149965, 6.303555, 0.004553], [4.72643, 7.879782, 1.579352], [3.149959, 6.303555, 3.154054], [4.728413, 7.8778, 4.732509], [3.153149, 6.303555, 6.306753], [4.728413, 7.8778, 7.880997], [3.149959, 6.303555, 9.459451], [4.72643, 7.879782, 11.034154], [3.151181, 9.455032, 0.004553], [4.730457, 11.031141, 1.579167], [3.149472, 9.456741, 3.153568], [4.72643, 11.030956, 4.730526], [3.149959, 9.456254, 6.306753], [4.72643, 11.030956, 7.88298], [3.149472, 9.456741, 9.459938], [4.730457, 11.031141, 11.034339], [6.302657, 0.001355, 0.004553], [7.874858, 1.57597, 1.579167], [6.302657, 0.001355, 3.154061], [7.878884, 1.576155, 4.730526], [6.302657, 0.001355, 6.306753], [7.878884, 1.576155, 7.88298], [6.302657, 0.001355, 9.459445], [7.874858, 1.57597, 11.034339], [6.302657, 3.150863, 0.004553], [7.878884, 4.727328, 1.579352], [6.302657, 3.150857, 3.154054], [7.876901, 4.729311, 4.732509], [6.302657, 3.154047, 6.306753], [7.876901, 4.729311, 7.880997], [6.302657, 3.150857, 9.459451], [7.878884, 4.727328, 11.034154], [6.302657, 6.303555, 0.004553], [7.878884, 7.879782, 1.579352], [6.302657, 6.303555, 3.157245], [7.876901, 7.8778, 4.732509], [6.302657, 6.303555, 6.306753], [7.876901, 7.8778, 7.880997], [6.302657, 6.303555, 9.456261], [7.878884, 7.879782, 11.034154], [6.302657, 9.456248, 0.004553], [7.874858, 11.031141, 1.579167], [6.302657, 9.456254, 3.154054], [7.878884, 11.030956, 4.730526], [6.302657, 9.453064, 6.306753], [7.878884, 11.030956, 7.88298], [6.302657, 9.456254, 9.459451], [7.874858, 11.031141, 11.034339], [9.492854, 0.001355, 0.004553], [11.012806, 1.593407, 1.596604], [9.454134, 0.001355, 3.155276], [11.030243, 1.57597, 4.734552], [9.455349, 0.001355, 6.306753], [11.030243, 1.57597, 7.878953], [9.454134, 0.001355, 9.458229], [11.012806, 1.593407, 11.016901], [9.454134, 3.152079, 0.004553], [11.030243, 4.731355, 1.579167], [9.455843, 3.15037, 3.153568], [11.030058, 4.727328, 4.730526], [9.455356, 3.150857, 6.306753], [11.030058, 4.727328, 7.88298], [9.455843, 3.15037, 9.459938], [11.030243, 4.731355, 11.034339], [9.455349, 6.303555, 0.004553], [11.030243, 7.875756, 1.579167], [9.455356, 6.303555, 3.154054], [11.030058, 7.879782, 4.730526], [9.452165, 6.303555, 6.306753], [11.030058, 7.879782, 7.88298], [9.455356, 6.303555, 9.459451], [11.030243, 7.875756, 11.034339], [9.454134, 9.455032, 0.004553], [11.012806, 11.013704, 1.596604], [9.455843, 9.456741, 3.153568], [11.030243, 11.031141, 4.734552], [9.455356, 9.456254, 6.306753], [11.030243, 11.031141, 7.878953], [9.455843, 9.456741, 9.459938], [11.012806, 11.013704, 11.016901]]}, "relaxed_by_dft_angstrom": {"symbols": ["Al", "Mo", "Mo", "Mo", "Mo", "Mo", "Mo", "Mo", "Mo", "Mo", "Mo", "Mo", "Mo", "Mo", "Mo", "Mo", "Mo", "Mo", "Mo", "Mo", "Mo", "Mo", "Mo", "Mo", "Mo", "Mo", "Mo", "Mo", "Mo", "Mo", "Mo", "Mo", "Mo", "Mo", "Mo", "Mo", "Mo", "Mo", "Mo", "Mo", "Mo", "Mo", "Mo", "Mo", "Mo", "Mo", "Mo", "Mo", "Mo", "Mo", "Mo", "Mo", "Mo", "Mo", "Mo", "Mo", "Mo", "Mo", "Mo", "Mo", "Mo", "Mo", "Mo", "Mo", "Mo", "Mo", "Mo", "Mo", "Mo", "Mo", "Mo", "Mo", "Mo", "Mo", "Mo", "Mo", "Mo", "Mo", "Mo", "Mo", "Mo", "Mo", "Mo", "Mo", "Mo", "Mo", "Mo", "Mo", "Mo", "Mo", "Mo", "Mo", "Mo", "Mo", "Mo", "Mo", "Mo", "Mo", "Mo", "Mo", "Mo", "Mo", "Mo", "Mo", "Mo", "Mo", "Mo", "Mo", "Mo", "Mo", "Mo", "Mo", "Mo", "Mo", "Mo", "Mo", "Mo", "Mo", "Mo", "Mo", "Mo", "Mo", "Mo", "Mo", "Mo", "Mo", "Mo", "Mo"], "cell": [[12.6044, 0.0, 0.0], [0.0, 12.6044, 0.0], [0.0, 0.0, 12.6044]], "positions": [[0.000457, 0.001355, 0.004553], [1.593799, 1.594697, 1.597895], [0.000457, 0.001355, 3.114516], [1.574101, 1.574999, 4.73405], [0.000457, 0.001355, 6.306753], [1.574101, 1.574999, 7.879456], [0.000457, 0.001355, 9.49899], [1.593799, 1.594697, 11.015611], [0.000457, 3.111318, 0.004553], [1.574101, 4.730853, 1.578197], [0.000457, 3.156853, 3.160051], [1.57609, 4.725705, 4.728902], [0.000457, 3.150338, 6.306753], [1.57609, 4.725705, 7.884604], [0.000457, 3.156853, 9.453455], [1.574101, 4.730853, 11.035309], [0.000457, 6.303555, 0.004553], [1.574101, 7.876258, 1.578197], [0.000457, 6.303555, 3.153536], [1.57609, 7.881406, 4.728902], [0.000457, 6.303555, 6.306753], [1.57609, 7.881406, 7.884604], [0.000457, 6.303555, 9.45997], [1.574101, 7.876258, 11.035309], [0.000457, 9.495792, 0.004553], [1.593799, 11.012414, 1.597895], [0.000457, 9.450257, 3.160051], [1.574101, 11.032111, 4.73405], [0.000457, 9.456772, 6.306753], [1.574101, 11.032111, 7.879456], [0.000457, 9.450257, 9.453455], [1.593799, 11.012414, 11.015611], [3.11042, 0.001355, 0.004553], [4.729955, 1.574999, 1.578197], [3.155955, 0.001355, 3.160051], [4.724806, 1.576988, 4.728902], [3.14944, 0.001355, 6.306753], [4.724806, 1.576988, 7.884604], [3.155955, 0.001355, 9.453455], [4.729955, 1.574999, 11.035309], [3.155955, 3.156853, 0.004553], [4.724806, 4.725705, 1.580186], [3.149461, 3.150359, 3.153556], [4.728361, 4.729259, 4.732457], [3.149267, 3.150165, 6.306753], [4.728361, 4.729259, 7.881049], [3.149461, 3.150359, 9.459949], [4.724806, 4.725705, 11.03332], [3.14944, 6.303555, 0.004553], [4.724806, 7.881406, 1.580186], [3.149267, 6.303555, 3.153362], [4.728361, 7.877851, 4.732457], [3.157061, 6.303555, 6.306753], [4.728361, 7.877851, 7.881049], [3.149267, 6.303555, 9.460143], [4.724806, 7.881406, 11.03332], [3.155955, 9.450257, 0.004553], [4.729955, 11.032111, 1.578197], [3.149461, 9.456752, 3.153556], [4.724806, 11.030122, 4.728902], [3.149267, 9.456946, 6.306753], [4.724806, 11.030122, 7.884604], [3.149461, 9.456752, 9.459949], [4.729955, 11.032111, 11.035309], [6.302657, 0.001355, 0.004553], [7.87536, 1.574999, 1.578197], [6.302657, 0.001355, 3.153536], [7.880508, 1.576988, 4.728902], [6.302657, 0.001355, 6.306753], [7.880508, 1.576988, 7.884604], [6.302657, 0.001355, 9.45997], [7.87536, 1.574999, 11.035309], [6.302657, 3.150338, 0.004553], [7.880508, 4.725705, 1.580186], [6.302657, 3.150165, 3.153362], [7.876953, 4.729259, 4.732457], [6.302657, 3.15796, 6.306753], [7.876953, 4.729259, 7.881049], [6.302657, 3.150165, 9.460143], [7.880508, 4.725705, 11.03332], [6.302657, 6.303555, 0.004553], [7.880508, 7.881406, 1.580186], [6.302657, 6.303555, 3.161157], [7.876953, 7.877851, 4.732457], [6.302657, 6.303555, 6.306753], [7.876953, 7.877851, 7.881049], [6.302657, 6.303555, 9.452349], [7.880508, 7.881406, 11.03332], [6.302657, 9.456772, 0.004553], [7.87536, 11.032111, 1.578197], [6.302657, 9.456946, 3.153362], [7.880508, 11.030122, 4.728902], [6.302657, 9.449151, 6.306753], [7.880508, 11.030122, 7.884604], [6.302657, 9.456946, 9.460143], [7.87536, 11.032111, 11.035309], [9.494894, 0.001355, 0.004553], [11.011515, 1.594697, 1.597895], [9.449359, 0.001355, 3.160051], [11.031213, 1.574999, 4.73405], [9.455874, 0.001355, 6.306753], [11.031213, 1.574999, 7.879456], [9.449359, 0.001355, 9.453455], [11.011515, 1.594697, 11.015611], [9.449359, 3.156853, 0.004553], [11.031213, 4.730853, 1.578197], [9.455854, 3.150359, 3.153556], [11.029224, 4.725705, 4.728902], [9.456048, 3.150165, 6.306753], [11.029224, 4.725705, 7.884604], [9.455854, 3.150359, 9.459949], [11.031213, 4.730853, 11.035309], [9.455874, 6.303555, 0.004553], [11.031213, 7.876258, 1.578197], [9.456048, 6.303555, 3.153362], [11.029224, 7.881406, 4.728902], [9.448253, 6.303555, 6.306753], [11.029224, 7.881406, 7.884604], [9.456048, 6.303555, 9.460143], [11.031213, 7.876258, 11.035309], [9.449359, 9.450257, 0.004553], [11.011515, 11.012414, 1.597895], [9.455854, 9.456752, 3.153556], [11.031213, 11.032111, 4.73405], [9.456048, 9.456946, 6.306753], [11.031213, 11.032111, 7.879456], [9.455854, 9.456752, 9.459949], [11.011515, 11.012414, 11.015611]]}}, {"cell": "clean Σ3(111) tilt boundary", "k_mesh": [5, 5, 2], "energy_eV": -476871.49597638065, "stress_GPa": [[2.1327, -0.0106, -0.0031], [-0.0106, 2.119, -0.0477], [-0.0031, -0.0477, 0.9486]], "total_site_moment_bohr_magnetons": 0.0, "start_made_by": "relaxation in the learned potential PET-OMat", "start_angstrom": {"symbols": ["Mo", "Mo", "Mo", "Mo", "Mo", "Mo", "Mo", "Mo", "Mo", "Mo", "Mo", "Mo", "Mo", "Mo", "Mo", "Mo", "Mo", "Mo", "Mo", "Mo", "Mo", "Mo", "Mo", "Mo", "Mo", "Mo", "Mo", "Mo", "Mo", "Mo", "Mo", "Mo", "Mo", "Mo", "Mo", "Mo", "Mo", "Mo", "Mo", "Mo", "Mo", "Mo", "Mo", "Mo", "Mo", "Mo", "Mo", "Mo", "Mo", "Mo", "Mo", "Mo", "Mo", "Mo", "Mo", "Mo", "Mo", "Mo", "Mo", "Mo", "Mo", "Mo", "Mo", "Mo", "Mo", "Mo", "Mo", "Mo", "Mo", "Mo", "Mo", "Mo", "Mo", "Mo", "Mo", "Mo", "Mo", "Mo", "Mo", "Mo", "Mo", "Mo", "Mo", "Mo", "Mo", "Mo", "Mo", "Mo", "Mo", "Mo", "Mo", "Mo", "Mo", "Mo", "Mo", "Mo"], "cell": [[8.912657, 0.0, 0.0], [4.456328, 7.718587, 0.0], [-1.931076, 0.771859, 22.430559]], "positions": [[-0.902626, 1.562331, 17.290466], [1.399694, 2.72393, 18.512611], [3.628939, 4.012371, 19.229863], [-0.82497, 1.433999, 20.139424], [1.400977, 2.724007, 21.103054], [3.631038, 4.007791, 21.969558], [1.105023, 0.664023, 0.485486], [3.335085, 1.947806, 1.35199], [5.561031, 3.237814, 2.315621], [1.107122, 0.659443, 3.225182], [3.336367, 1.947883, 3.942433], [5.638687, 3.109482, 5.164578], [1.254547, 2.976905, 16.066221], [5.712955, 8.122096, 15.34456], [3.481143, 1.694458, 14.435229], [1.254851, 2.977047, 13.47698], [5.709964, 8.125701, 12.613772], [3.482292, 1.692371, 11.679407], [1.25377, 2.979443, 10.775637], [1.254262, 0.405406, 9.841272], [3.48121, 1.694767, 8.978065], [1.254918, 2.977355, 8.019815], [1.25127, 0.409011, 7.110484], [3.481514, 1.694908, 6.388823], [1.325538, 5.421625, 17.290466], [3.627858, 6.583223, 18.512611], [5.857103, 7.871664, 19.229863], [1.403195, 5.293293, 20.139424], [3.629141, 6.5833, 21.103054], [5.859202, 7.867084, 21.969558], [3.333187, 4.523316, 0.485486], [5.563249, 5.8071, 1.35199], [7.789195, 7.097108, 2.315621], [3.335286, 4.518736, 3.225182], [5.564531, 5.807177, 3.942433], [7.866851, 6.968776, 5.164578], [3.482712, 6.836199, 16.066221], [3.484791, 4.262803, 15.34456], [5.709307, 5.553752, 14.435229], [3.483015, 6.83634, 13.47698], [3.4818, 4.266408, 12.613772], [5.710456, 5.551664, 11.679407], [3.481934, 6.838736, 10.775637], [3.482426, 4.264699, 9.841272], [5.709375, 5.55406, 8.978065], [3.483082, 6.836649, 8.019815], [3.479435, 4.268304, 7.110484], [5.709678, 5.554202, 6.388823], [3.553702, 1.562331, 17.290466], [5.856023, 2.72393, 18.512611], [8.085267, 4.012371, 19.229863], [3.631359, 1.433999, 20.139424], [5.857305, 2.724007, 21.103054], [8.087367, 4.007791, 21.969558], [5.561351, 0.664023, 0.485486], [7.791413, 1.947806, 1.35199], [10.017359, 3.237814, 2.315621], [5.56345, 0.659443, 3.225182], [7.792695, 1.947883, 3.942433], [10.095016, 3.109482, 5.164578], [5.710876, 2.976905, 16.066221], [10.169283, 8.122096, 15.34456], [7.937472, 1.694458, 14.435229], [5.711179, 2.977047, 13.47698], [10.166292, 8.125701, 12.613772], [7.93862, 1.692371, 11.679407], [5.710098, 2.979443, 10.775637], [5.71059, 0.405406, 9.841272], [7.937539, 1.694767, 8.978065], [5.711246, 2.977355, 8.019815], [5.707599, 0.409011, 7.110484], [7.937842, 1.694908, 6.388823], [5.781867, 5.421625, 17.290466], [8.084187, 6.583223, 18.512611], [10.313432, 7.871664, 19.229863], [5.859523, 5.293293, 20.139424], [8.085469, 6.5833, 21.103054], [10.315531, 7.867084, 21.969558], [7.789516, 4.523316, 0.485486], [10.019577, 5.8071, 1.35199], [12.245523, 7.097108, 2.315621], [7.791615, 4.518736, 3.225182], [10.020859, 5.807177, 3.942433], [12.32318, 6.968776, 5.164578], [7.93904, 6.836199, 16.066221], [7.941119, 4.262803, 15.34456], [10.165636, 5.553752, 14.435229], [7.939343, 6.83634, 13.47698], [7.938128, 4.266408, 12.613772], [10.166784, 5.551664, 11.679407], [7.938262, 6.838736, 10.775637], [7.938754, 4.264699, 9.841272], [10.165703, 5.55406, 8.978065], [7.93941, 6.836649, 8.019815], [7.935763, 4.268304, 7.110484], [10.166006, 5.554202, 6.388823]]}, "relaxed_by_dft_angstrom": {"symbols": ["Mo", "Mo", "Mo", "Mo", "Mo", "Mo", "Mo", "Mo", "Mo", "Mo", "Mo", "Mo", "Mo", "Mo", "Mo", "Mo", "Mo", "Mo", "Mo", "Mo", "Mo", "Mo", "Mo", "Mo", "Mo", "Mo", "Mo", "Mo", "Mo", "Mo", "Mo", "Mo", "Mo", "Mo", "Mo", "Mo", "Mo", "Mo", "Mo", "Mo", "Mo", "Mo", "Mo", "Mo", "Mo", "Mo", "Mo", "Mo", "Mo", "Mo", "Mo", "Mo", "Mo", "Mo", "Mo", "Mo", "Mo", "Mo", "Mo", "Mo", "Mo", "Mo", "Mo", "Mo", "Mo", "Mo", "Mo", "Mo", "Mo", "Mo", "Mo", "Mo", "Mo", "Mo", "Mo", "Mo", "Mo", "Mo", "Mo", "Mo", "Mo", "Mo", "Mo", "Mo", "Mo", "Mo", "Mo", "Mo", "Mo", "Mo", "Mo", "Mo", "Mo", "Mo", "Mo", "Mo"], "cell": [[8.912657, 0.0, 0.0], [4.456328, 7.718587, 0.0], [-1.931076, 0.771859, 22.430559]], "positions": [[-0.900266, 1.562659, 17.299248], [1.403379, 2.722577, 18.505559], [3.626514, 4.017454, 19.21225], [-0.82319, 1.432791, 20.157596], [1.39836, 2.728034, 21.085466], [3.630454, 4.008203, 21.99138], [1.105607, 0.66361, 0.463664], [3.337702, 1.943779, 1.369579], [5.559251, 3.239023, 2.297448], [1.109548, 0.654359, 3.242795], [3.332682, 1.949237, 3.949485], [5.636327, 3.109155, 5.155797], [1.253321, 2.978602, 16.075356], [5.714002, 8.118224, 15.353528], [3.479322, 1.69687, 14.428457], [1.25583, 2.973703, 13.498294], [5.709014, 8.126909, 12.601157], [3.481327, 1.693572, 11.690782], [1.254734, 2.978241, 10.764262], [1.255211, 0.404198, 9.853887], [3.480231, 1.69811, 8.95675], [1.256739, 2.974943, 8.026587], [1.250223, 0.412883, 7.101516], [3.48274, 1.693211, 6.379689], [1.327898, 5.421952, 17.299248], [3.631543, 6.58187, 18.505559], [5.854678, 7.876748, 19.21225], [1.404974, 5.292084, 20.157596], [3.626524, 6.587328, 21.085466], [5.858618, 7.867497, 21.99138], [3.333771, 4.522904, 0.463664], [5.565866, 5.803073, 1.369579], [7.787415, 7.098316, 2.297448], [3.337712, 4.513653, 3.242795], [5.560846, 5.80853, 3.949485], [7.864491, 6.968448, 5.155797], [3.481485, 6.837896, 16.075356], [3.485838, 4.258931, 15.353528], [5.707486, 5.556164, 14.428457], [3.483994, 6.832996, 13.498294], [3.48085, 4.267615, 12.601157], [5.709491, 5.552866, 11.690782], [3.482898, 6.837535, 10.764262], [3.483375, 4.263492, 9.853887], [5.708395, 5.557404, 8.95675], [3.484903, 6.834237, 8.026587], [3.478387, 4.272176, 7.101516], [5.710904, 5.552505, 6.379689], [3.556062, 1.562659, 17.299248], [5.859707, 2.722577, 18.505559], [8.082842, 4.017454, 19.21225], [3.633139, 1.432791, 20.157596], [5.854688, 2.728034, 21.085466], [8.086783, 4.008203, 21.99138], [5.561936, 0.66361, 0.463664], [7.79403, 1.943779, 1.369579], [10.01558, 3.239023, 2.297448], [5.565876, 0.654359, 3.242795], [7.789011, 1.949237, 3.949485], [10.092656, 3.109155, 5.155797], [5.70965, 2.978602, 16.075356], [10.17033, 8.118224, 15.353528], [7.935651, 1.69687, 14.428457], [5.712159, 2.973703, 13.498294], [10.165342, 8.126909, 12.601157], [7.937656, 1.693572, 11.690782], [5.711063, 2.978241, 10.764262], [5.71154, 0.404198, 9.853887], [7.936559, 1.69811, 8.95675], [5.713068, 2.974943, 8.026587], [5.706552, 0.412883, 7.101516], [7.939069, 1.693211, 6.379689], [5.784226, 5.421952, 17.299248], [8.087871, 6.58187, 18.505559], [10.311006, 7.876748, 19.21225], [5.861303, 5.292084, 20.157596], [8.082852, 6.587328, 21.085466], [10.314947, 7.867497, 21.99138], [7.7901, 4.522904, 0.463664], [10.022194, 5.803073, 1.369579], [12.243744, 7.098316, 2.297448], [7.79404, 4.513653, 3.242795], [10.017175, 5.80853, 3.949485], [12.32082, 6.968448, 5.155797], [7.937814, 6.837896, 16.075356], [7.942166, 4.258931, 15.353528], [10.163815, 5.556164, 14.428457], [7.940323, 6.832996, 13.498294], [7.937178, 4.267615, 12.601157], [10.16582, 5.552866, 11.690782], [7.939227, 6.837535, 10.764262], [7.939704, 4.263492, 9.853887], [10.164723, 5.557404, 8.95675], [7.941232, 6.834237, 8.026587], [7.934716, 4.272176, 7.101516], [10.167233, 5.552505, 6.379689]]}}, {"cell": "Σ3(111) tilt boundary with one Al", "site": "in place of one Mo, 0.1 Å from site 1, with like sites only 2.45 Å apart, 11 neighbours at 2.48–2.98 Å and the next at 4.05", "energy_from_the_grain_eV": -0.207, "k_mesh": [5, 5, 2], "energy_eV": -472445.16322730837, "stress_GPa": [[2.3783, -0.0127, 0.0264], [-0.0127, 2.3402, -0.0572], [0.0264, -0.0572, 1.1738]], "total_site_moment_bohr_magnetons": 0.0, "start_made_by": "relaxation in the learned potential PET-OMat", "start_angstrom": {"symbols": ["Mo", "Mo", "Mo", "Mo", "Mo", "Mo", "Mo", "Mo", "Mo", "Mo", "Mo", "Mo", "Mo", "Mo", "Mo", "Mo", "Mo", "Mo", "Mo", "Mo", "Mo", "Mo", "Mo", "Mo", "Mo", "Mo", "Mo", "Mo", "Mo", "Mo", "Mo", "Mo", "Mo", "Mo", "Mo", "Mo", "Mo", "Mo", "Mo", "Mo", "Mo", "Mo", "Mo", "Mo", "Mo", "Mo", "Mo", "Mo", "Mo", "Mo", "Mo", "Mo", "Mo", "Mo", "Mo", "Mo", "Mo", "Mo", "Mo", "Mo", "Mo", "Mo", "Mo", "Mo", "Mo", "Mo", "Mo", "Mo", "Mo", "Mo", "Mo", "Mo", "Mo", "Mo", "Mo", "Mo", "Mo", "Mo", "Mo", "Mo", "Mo", "Mo", "Al", "Mo", "Mo", "Mo", "Mo", "Mo", "Mo", "Mo", "Mo", "Mo", "Mo", "Mo", "Mo", "Mo"], "cell": [[8.912657, 0.0, 0.0], [4.456328, 7.718587, 0.0], [-1.931076, 0.771859, 22.430559]], "positions": [[-0.898405, 1.5638, 17.307814], [1.413978, 2.715726, 18.512975], [3.638742, 4.010513, 19.221445], [-0.810147, 1.424049, 20.166529], [1.406415, 2.715862, 21.098943], [3.644726, 3.99775, 22.00421], [1.121003, 0.649853, 0.508411], [3.344335, 1.928046, 1.37733], [5.575366, 3.227515, 2.30665], [1.126101, 0.640905, 3.259215], [3.352852, 1.942196, 3.955009], [5.637026, 3.109507, 5.185434], [1.245892, 2.991489, 16.082575], [5.705827, 8.131599, 15.357582], [3.470814, 1.710779, 14.431689], [1.247089, 2.988228, 13.500655], [5.699364, 8.142282, 12.60217], [3.471787, 1.710183, 11.69216], [1.244775, 2.99945, 10.761089], [1.24347, 0.423377, 9.855884], [3.469095, 1.718999, 8.957403], [1.245368, 3.00168, 8.021144], [1.236551, 0.435802, 7.112606], [3.467901, 1.700551, 6.383983], [1.330107, 5.423496, 17.304803], [3.643298, 6.576591, 18.513444], [5.8692, 7.868703, 19.224929], [1.419445, 5.282602, 20.166188], [3.639572, 6.583595, 21.098965], [5.870627, 7.858268, 21.998607], [3.356399, 4.507058, 0.474977], [5.580446, 5.800148, 1.378087], [7.84196, 7.063561, 2.345325], [3.383395, 4.48651, 3.255887], [5.573687, 5.793528, 3.957307], [7.868123, 6.965659, 5.190162], [3.473282, 6.849306, 16.082652], [3.478842, 4.271484, 15.358352], [5.69893, 5.569701, 14.431647], [3.475197, 6.847115, 13.500983], [3.471331, 4.282847, 12.601697], [5.699215, 5.56816, 11.691744], [3.469609, 6.851906, 10.761182], [3.469831, 4.28238, 9.850366], [5.696517, 5.573288, 8.956054], [3.469227, 6.849156, 8.026201], [3.44875, 4.301015, 7.082355], [5.703105, 5.579612, 6.386747], [3.557682, 1.56502, 17.305172], [5.872173, 2.715811, 18.513498], [8.095003, 4.012665, 19.223616], [3.645972, 1.426006, 20.166155], [5.872688, 2.715791, 21.099354], [8.100581, 3.993692, 21.998006], [5.5761, 0.660229, 0.476265], [7.81633, 1.928822, 1.377952], [10.029697, 3.261743, 2.337052], [5.578142, 0.66949, 3.251798], [7.794992, 1.941992, 3.95385], [10.095068, 3.097447, 5.169767], [5.701589, 2.991096, 16.08357], [10.163824, 8.13146, 15.358183], [7.927039, 1.710489, 14.432832], [5.70327, 2.988228, 13.501174], [10.156385, 8.141885, 12.602324], [7.927417, 1.709788, 11.693091], [5.700188, 2.995651, 10.765433], [5.701282, 0.419595, 9.855091], [7.925232, 1.718028, 8.95892], [5.700725, 2.995531, 8.026047], [5.696862, 0.427038, 7.110906], [7.92968, 1.705151, 6.382723], [5.785426, 5.423539, 17.304834], [8.099619, 6.575399, 18.503018], [10.321253, 7.86881, 19.224352], [5.872879, 5.282626, 20.16663], [8.096094, 6.577357, 21.089821], [10.33135, 7.858888, 21.99829], [7.796973, 4.507814, 0.476066], [10.037435, 5.790041, 1.323671], [12.222646, 7.066185, 2.342206], [7.781944, 4.493234, 3.259028], [10.041532, 5.786869, 3.858596], [12.324095, 6.966367, 5.177944], [7.930339, 6.850252, 16.077168], [7.935044, 4.270969, 15.358376], [10.15528, 5.569742, 14.42947], [7.931435, 6.847329, 13.498111], [7.928097, 4.282441, 12.601938], [10.156283, 5.56852, 11.690803], [7.93129, 6.852601, 10.761603], [7.931534, 4.281643, 9.852856], [10.152753, 5.575757, 8.936584], [7.931644, 6.850816, 8.031731], [7.936957, 4.296256, 7.094312], [10.147367, 5.585248, 6.309157]]}, "relaxed_by_dft_angstrom": {"symbols": ["Mo", "Mo", "Mo", "Mo", "Mo", "Mo", "Mo", "Mo", "Mo", "Mo", "Mo", "Mo", "Mo", "Mo", "Mo", "Mo", "Mo", "Mo", "Mo", "Mo", "Mo", "Mo", "Mo", "Mo", "Mo", "Mo", "Mo", "Mo", "Mo", "Mo", "Mo", "Mo", "Mo", "Mo", "Mo", "Mo", "Mo", "Mo", "Mo", "Mo", "Mo", "Mo", "Mo", "Mo", "Mo", "Mo", "Mo", "Mo", "Mo", "Mo", "Mo", "Mo", "Mo", "Mo", "Mo", "Mo", "Mo", "Mo", "Mo", "Mo", "Mo", "Mo", "Mo", "Mo", "Mo", "Mo", "Mo", "Mo", "Mo", "Mo", "Mo", "Mo", "Mo", "Mo", "Mo", "Mo", "Mo", "Mo", "Mo", "Mo", "Mo", "Mo", "Al", "Mo", "Mo", "Mo", "Mo", "Mo", "Mo", "Mo", "Mo", "Mo", "Mo", "Mo", "Mo", "Mo"], "cell": [[8.912657, 0.0, 0.0], [4.456328, 7.718587, 0.0], [-1.931076, 0.771859, 22.430559]], "positions": [[-0.899962, 1.566481, 17.302832], [1.411994, 2.712245, 18.513162], [3.637887, 4.010137, 19.230687], [-0.811761, 1.425518, 20.168466], [1.403979, 2.72026, 21.101397], [3.642507, 4.001336, 22.01089], [1.119406, 0.652348, 0.513455], [3.328775, 1.926854, 1.37865], [5.57297, 3.231992, 2.290909], [1.12057, 0.647928, 3.306836], [3.358307, 1.962449, 3.95994], [5.634193, 3.11874, 5.161085], [1.247881, 2.98991, 16.083855], [5.707367, 8.130237, 15.359395], [3.47054, 1.70913, 14.432561], [1.248858, 2.986057, 13.502964], [5.69892, 8.141637, 12.600859], [3.474121, 1.706822, 11.691129], [1.245225, 2.99934, 10.76312], [1.245013, 0.419999, 9.856447], [3.467459, 1.711775, 8.962668], [1.249686, 2.994491, 8.016839], [1.239645, 0.425831, 7.11005], [3.473518, 1.682799, 6.384737], [1.330128, 5.424046, 17.299824], [3.643561, 6.578444, 18.513161], [5.867408, 7.869297, 19.237672], [1.418455, 5.283373, 20.159504], [3.636615, 6.585138, 21.100689], [5.865498, 7.862383, 21.991205], [3.353463, 4.512929, 0.467958], [5.576926, 5.819647, 1.380252], [7.836777, 7.072244, 2.359668], [3.378295, 4.497859, 3.232042], [5.566992, 5.788853, 3.966623], [7.897149, 6.950192, 5.206225], [3.474518, 6.8475, 16.083189], [3.479891, 4.270189, 15.358623], [5.699482, 5.570033, 14.432267], [3.477478, 6.845581, 13.503493], [3.473338, 4.280939, 12.604284], [5.701246, 5.5652, 11.690823], [3.468349, 6.849741, 10.763455], [3.469172, 4.277919, 9.853445], [5.699309, 5.572347, 8.963683], [3.473033, 6.840982, 8.02683], [3.46793, 4.282874, 7.086243], [5.713154, 5.574324, 6.394648], [3.558468, 1.565688, 17.305367], [5.871886, 2.71452, 18.513993], [8.092992, 4.012989, 19.23154], [3.644829, 1.426329, 20.160831], [5.871427, 2.718924, 21.102398], [8.099679, 3.995223, 21.99206], [5.571885, 0.663776, 0.466995], [7.823455, 1.928374, 1.378046], [10.024833, 3.263992, 2.339416], [5.569628, 0.686242, 3.239894], [7.781793, 1.960191, 3.956087], [10.096817, 3.132871, 5.169678], [5.703168, 2.989256, 16.083176], [10.164472, 8.129966, 15.356576], [7.92948, 1.709078, 14.434628], [5.703808, 2.987456, 13.502509], [10.157412, 8.142767, 12.604973], [7.928114, 1.706862, 11.692409], [5.700513, 2.994182, 10.761988], [5.704195, 0.413465, 9.856636], [7.931404, 1.711393, 8.964841], [5.703973, 2.986427, 8.032551], [5.703292, 0.429523, 7.120776], [7.934059, 1.693099, 6.381053], [5.785964, 5.42372, 17.30392], [8.098232, 6.575412, 18.499227], [10.320183, 7.870077, 19.233706], [5.871848, 5.28391, 20.161095], [8.094862, 6.579101, 21.084504], [10.332652, 7.861817, 21.991432], [7.793742, 4.514803, 0.46783], [10.029131, 5.802404, 1.289971], [12.220602, 7.077109, 2.348097], [7.772643, 4.506278, 3.241237], [10.044212, 5.789467, 3.825871], [12.299153, 6.952518, 5.185205], [7.932102, 6.847898, 16.073138], [7.936211, 4.269103, 15.357797], [10.156601, 5.568754, 14.431353], [7.931628, 6.845837, 13.499722], [7.927103, 4.280113, 12.604639], [10.157473, 5.566506, 11.688912], [7.934075, 6.850122, 10.764716], [7.936553, 4.276336, 9.8551], [10.156332, 5.568382, 8.946506], [7.937295, 6.842428, 8.035086], [7.929753, 4.277162, 7.101591], [10.152016, 5.578976, 6.293095]]}}, {"cell": "Σ3(111) tilt boundary with one Al", "site": "in place of one Mo, 0.1 Å from site 2, 13 neighbours at 2.71–3.24 Å and the next at 3.85", "energy_from_the_grain_eV": 0.012, "k_mesh": [5, 5, 2], "energy_eV": -472444.94393065776, "stress_GPa": [[2.1248, 0.0114, 0.0949], [0.0114, 2.1094, -0.0663], [0.0949, -0.0663, 0.7967]], "total_site_moment_bohr_magnetons": 0.0, "start_made_by": "relaxation in the learned potential PET-OMat", "start_angstrom": {"symbols": ["Mo", "Mo", "Mo", "Mo", "Mo", "Mo", "Mo", "Mo", "Mo", "Mo", "Mo", "Mo", "Mo", "Mo", "Mo", "Mo", "Mo", "Mo", "Mo", "Mo", "Mo", "Mo", "Mo", "Mo", "Mo", "Mo", "Mo", "Mo", "Mo", "Mo", "Mo", "Mo", "Mo", "Mo", "Mo", "Mo", "Mo", "Mo", "Mo", "Mo", "Mo", "Mo", "Mo", "Mo", "Mo", "Mo", "Mo", "Mo", "Mo", "Mo", "Mo", "Mo", "Mo", "Mo", "Mo", "Mo", "Mo", "Mo", "Mo", "Mo", "Mo", "Mo", "Mo", "Mo", "Mo", "Mo", "Mo", "Mo", "Mo", "Mo", "Mo", "Mo", "Mo", "Mo", "Mo", "Mo", "Mo", "Mo", "Mo", "Mo", "Mo", "Al", "Mo", "Mo", "Mo", "Mo", "Mo", "Mo", "Mo", "Mo", "Mo", "Mo", "Mo", "Mo", "Mo", "Mo"], "cell": [[8.912657, 0.0, 0.0], [4.456328, 7.718587, 0.0], [-1.931076, 0.771859, 22.430559]], "positions": [[-0.898051, 1.566808, 17.306864], [1.409867, 2.731822, 18.512889], [3.632553, 4.026211, 19.221687], [-0.82159, 1.439342, 20.168866], [1.404494, 2.737491, 21.094137], [3.630355, 4.012767, 22.003184], [1.106835, 0.669828, 0.465726], [3.344789, 1.954044, 1.380914], [5.544856, 3.235905, 2.297267], [1.108539, 0.65612, 3.240786], [3.342708, 1.958029, 3.96709], [5.656249, 3.122775, 5.129422], [1.248857, 2.979719, 16.081262], [5.709711, 8.11882, 15.359039], [3.474712, 1.696844, 14.433402], [1.251774, 2.973294, 13.50267], [5.705109, 8.126236, 12.605089], [3.477015, 1.692612, 11.693101], [1.250584, 2.977122, 10.766934], [1.250492, 0.402958, 9.855469], [3.476005, 1.696215, 8.958345], [1.255837, 2.972514, 8.027131], [1.244163, 0.413477, 7.099925], [3.480035, 1.688336, 6.383614], [1.329086, 5.424745, 17.306028], [3.643788, 6.588509, 18.514187], [5.861159, 7.886402, 19.22211], [1.411361, 5.306821, 20.168914], [3.626444, 6.599808, 21.090232], [5.865616, 7.884881, 22.002675], [3.340236, 4.537102, 0.466711], [5.601609, 5.79541, 1.387194], [7.794665, 7.135918, 2.296387], [3.346642, 4.532271, 3.242587], [5.536094, 5.836586, 3.977719], [7.867554, 6.944141, 5.121879], [3.474997, 6.839451, 16.082641], [3.481572, 4.259744, 15.358646], [5.702644, 5.556503, 14.434389], [3.479532, 6.832949, 13.502974], [3.476935, 4.266747, 12.605127], [5.705235, 5.552112, 11.694542], [3.478278, 6.836985, 10.769165], [3.478995, 4.263179, 9.855872], [5.701687, 5.557573, 8.961293], [3.47861, 6.835706, 8.022666], [3.47369, 4.268397, 7.100712], [5.702899, 5.551658, 6.39419], [3.557168, 1.566575, 17.306889], [5.866019, 2.737205, 18.51355], [8.090241, 4.025772, 19.222276], [3.644465, 1.438984, 20.168154], [5.86084, 2.730962, 21.088652], [8.100158, 4.013135, 22.004295], [5.574484, 0.66956, 0.464949], [7.800415, 1.986888, 1.387657], [10.043351, 3.235803, 2.300276], [5.585959, 0.654726, 3.241822], [7.798815, 1.920647, 3.961717], [10.091928, 3.114322, 5.13688], [5.705104, 2.979302, 16.080526], [10.166513, 8.11912, 15.358893], [7.931574, 1.696594, 14.433568], [5.707817, 2.973457, 13.50257], [10.160724, 8.126546, 12.6046], [7.933175, 1.692866, 11.69413], [5.706662, 2.976874, 10.766204], [5.707278, 0.402795, 9.855033], [7.932596, 1.696307, 8.958459], [5.70532, 2.972515, 8.025603], [5.704751, 0.412712, 7.098909], [7.935678, 1.705946, 6.383644], [5.786413, 5.425472, 17.301236], [8.088516, 6.58854, 18.513664], [10.317955, 7.885099, 19.211458], [5.868151, 5.300385, 20.180508], [8.094823, 6.599508, 21.088758], [10.32118, 7.876703, 22.024702], [7.797033, 4.533703, 0.425181], [9.999848, 5.795278, 1.387689], [12.25106, 7.10617, 2.288193], [7.794902, 4.531582, 3.289938], [10.057041, 5.832386, 3.968722], [12.320132, 6.980932, 5.148937], [7.934506, 6.839527, 16.081], [7.938653, 4.259576, 15.358204], [10.159535, 5.555746, 14.433188], [7.936055, 6.833068, 13.502838], [7.932627, 4.267148, 12.605764], [10.16133, 5.552146, 11.694401], [7.935036, 6.836566, 10.766021], [7.935509, 4.262647, 9.857113], [10.162467, 5.557098, 8.95935], [7.936216, 6.83405, 8.02244], [7.930462, 4.272904, 7.121227], [10.161496, 5.548449, 6.387459]]}, "relaxed_by_dft_angstrom": {"symbols": ["Mo", "Mo", "Mo", "Mo", "Mo", "Mo", "Mo", "Mo", "Mo", "Mo", "Mo", "Mo", "Mo", "Mo", "Mo", "Mo", "Mo", "Mo", "Mo", "Mo", "Mo", "Mo", "Mo", "Mo", "Mo", "Mo", "Mo", "Mo", "Mo", "Mo", "Mo", "Mo", "Mo", "Mo", "Mo", "Mo", "Mo", "Mo", "Mo", "Mo", "Mo", "Mo", "Mo", "Mo", "Mo", "Mo", "Mo", "Mo", "Mo", "Mo", "Mo", "Mo", "Mo", "Mo", "Mo", "Mo", "Mo", "Mo", "Mo", "Mo", "Mo", "Mo", "Mo", "Mo", "Mo", "Mo", "Mo", "Mo", "Mo", "Mo", "Mo", "Mo", "Mo", "Mo", "Mo", "Mo", "Mo", "Mo", "Mo", "Mo", "Mo", "Al", "Mo", "Mo", "Mo", "Mo", "Mo", "Mo", "Mo", "Mo", "Mo", "Mo", "Mo", "Mo", "Mo", "Mo"], "cell": [[8.912657, 0.0, 0.0], [4.456328, 7.718587, 0.0], [-1.931076, 0.771859, 22.430559]], "positions": [[-0.897579, 1.569524, 17.302749], [1.40671, 2.738178, 18.512677], [3.628557, 4.027733, 19.222725], [-0.825865, 1.44344, 20.160379], [1.405202, 2.741676, 21.095788], [3.62769, 4.015361, 21.990004], [1.109072, 0.673527, 0.46661], [3.345491, 1.954619, 1.366259], [5.548447, 3.237813, 2.301464], [1.122727, 0.666859, 3.21443], [3.347332, 1.96969, 3.991737], [5.66338, 3.133601, 5.112912], [1.252211, 2.972427, 16.0805], [5.71218, 8.111651, 15.35841], [3.474841, 1.691793, 14.428627], [1.252653, 2.970091, 13.505262], [5.704796, 8.12091, 12.608415], [3.476819, 1.688339, 11.697139], [1.251129, 2.974066, 10.773825], [1.245942, 0.398235, 9.858154], [3.473093, 1.695126, 8.965869], [1.255511, 2.967312, 8.030182], [1.24339, 0.407434, 7.103171], [3.476808, 1.678557, 6.40747], [1.328207, 5.42641, 17.300828], [3.647847, 6.592782, 18.510722], [5.861245, 7.89575, 19.225837], [1.410555, 5.317287, 20.160124], [3.627238, 6.602735, 21.085327], [5.866559, 7.894167, 21.986582], [3.342097, 4.541455, 0.46882], [5.604349, 5.799174, 1.375315], [7.798468, 7.139323, 2.294436], [3.34907, 4.526077, 3.208221], [5.522482, 5.848444, 3.981554], [7.864512, 6.931605, 5.120957], [3.471853, 6.83537, 16.081288], [3.485573, 4.254001, 15.358892], [5.704491, 5.550583, 14.438135], [3.481123, 6.828532, 13.500611], [3.478279, 4.263016, 12.608064], [5.707514, 5.546626, 11.69703], [3.476738, 6.833886, 10.774701], [3.477711, 4.263043, 9.857835], [5.695463, 5.557378, 8.968974], [3.47627, 6.827401, 8.002629], [3.472948, 4.262524, 7.09591], [5.71025, 5.547415, 6.405486], [3.555424, 1.569255, 17.299858], [5.86445, 2.753236, 18.51291], [8.091396, 4.028872, 19.223484], [3.646729, 1.443462, 20.158393], [5.862178, 2.735271, 21.086218], [8.103442, 4.016266, 21.991931], [5.575979, 0.672788, 0.465169], [7.802704, 1.999895, 1.387321], [10.048086, 3.238053, 2.310676], [5.575747, 0.665176, 3.21493], [7.801983, 1.904648, 3.97239], [10.080969, 3.122295, 5.127205], [5.705949, 2.964093, 16.078597], [10.168621, 8.113497, 15.349382], [7.934972, 1.69182, 14.432465], [5.708951, 2.970813, 13.503425], [10.161897, 8.122165, 12.60793], [7.933808, 1.691438, 11.697365], [5.703055, 2.973646, 10.772508], [5.70773, 0.399369, 9.856096], [7.932002, 1.68718, 8.970257], [5.701973, 2.968567, 8.026918], [5.7009, 0.407676, 7.10528], [7.932646, 1.711671, 6.405463], [5.786943, 5.424616, 17.314712], [8.078316, 6.591356, 18.510106], [10.316325, 7.889725, 19.202413], [5.866531, 5.307131, 20.180598], [8.096413, 6.602191, 21.085903], [10.321061, 7.883913, 22.018553], [7.797562, 4.536396, 0.44032], [9.996359, 5.795978, 1.380953], [12.25387, 7.113766, 2.296447], [7.798387, 4.542373, 3.310189], [10.081765, 5.847526, 3.977434], [12.31216, 6.987973, 5.118071], [7.942861, 6.836856, 16.077843], [7.938759, 4.253907, 15.359275], [10.161507, 5.548, 14.431662], [7.936406, 6.827789, 13.503035], [7.931943, 4.262711, 12.609712], [10.159044, 5.546109, 11.696386], [7.933928, 6.836217, 10.773547], [7.933142, 4.259719, 9.85137], [10.165643, 5.555421, 8.968727], [7.934476, 6.830565, 8.031338], [7.927453, 4.263102, 7.148531], [10.143384, 5.539743, 6.404569]]}}, {"cell": "Σ3(111) tilt boundary with one Al", "site": "in place of one Mo, 0.0 Å from site 4, 14 neighbours at 2.77–3.14 Å and the next at 4.44", "energy_from_the_grain_eV": 0.033, "k_mesh": [5, 5, 2], "energy_eV": -472444.9228578269, "stress_GPa": [[2.2293, -0.0105, 0.0233], [-0.0105, 2.2164, -0.1051], [0.0233, -0.1051, 1.1766]], "total_site_moment_bohr_magnetons": 0.0, "start_made_by": "relaxation in the learned potential PET-OMat", "start_angstrom": {"symbols": ["Mo", "Mo", "Mo", "Mo", "Mo", "Mo", "Mo", "Mo", "Mo", "Mo", "Mo", "Mo", "Mo", "Mo", "Mo", "Mo", "Mo", "Mo", "Mo", "Mo", "Mo", "Mo", "Mo", "Mo", "Mo", "Mo", "Mo", "Mo", "Mo", "Mo", "Mo", "Mo", "Mo", "Mo", "Mo", "Mo", "Mo", "Mo", "Mo", "Mo", "Mo", "Mo", "Mo", "Mo", "Mo", "Mo", "Mo", "Mo", "Mo", "Mo", "Mo", "Mo", "Mo", "Mo", "Mo", "Mo", "Mo", "Mo", "Mo", "Mo", "Mo", "Mo", "Mo", "Mo", "Mo", "Mo", "Mo", "Mo", "Mo", "Mo", "Mo", "Mo", "Mo", "Mo", "Mo", "Mo", "Mo", "Mo", "Mo", "Mo", "Al", "Mo", "Mo", "Mo", "Mo", "Mo", "Mo", "Mo", "Mo", "Mo", "Mo", "Mo", "Mo", "Mo", "Mo", "Mo"], "cell": [[8.912657, 0.0, 0.0], [4.456328, 7.718587, 0.0], [-1.931076, 0.771859, 22.430559]], "positions": [[-0.902848, 1.56275, 17.308878], [1.363399, 2.708215, 18.511255], [3.582093, 4.003603, 19.223634], [-0.864393, 1.42026, 20.15879], [1.356096, 2.715057, 21.11477], [3.58004, 3.990102, 21.991097], [1.04236, 0.639484, 0.485061], [3.295089, 1.931407, 1.368822], [5.51859, 3.226651, 2.300201], [1.106467, 0.664436, 3.257111], [3.28843, 1.937527, 3.961208], [5.648838, 3.103408, 5.173896], [1.289069, 2.998441, 16.080666], [5.74874, 8.137696, 15.359134], [3.515644, 1.71624, 14.43357], [1.291827, 2.992327, 13.501524], [5.745913, 8.145415, 12.603047], [3.518297, 1.712145, 11.69302], [1.291725, 2.997139, 10.765689], [1.289996, 0.421025, 9.853486], [3.517773, 1.716281, 8.960653], [1.298609, 2.992575, 8.033761], [1.283419, 0.429158, 7.094945], [3.521465, 1.708986, 6.391833], [1.326345, 5.424364, 17.308383], [3.592099, 6.568172, 18.51444], [5.813768, 7.867865, 19.223317], [1.362497, 5.277308, 20.158696], [3.58991, 6.571362, 21.096124], [5.816248, 7.863341, 21.990575], [3.29028, 4.532061, 0.484816], [5.55241, 5.774436, 1.367673], [7.744637, 7.082666, 2.299568], [3.296593, 4.456118, 3.25928], [5.467877, 5.824482, 3.929276], [7.871772, 6.959389, 5.173195], [3.517409, 6.856868, 16.081996], [3.521005, 4.278406, 15.359006], [5.744124, 5.575242, 14.433527], [3.520122, 6.851383, 13.50078], [3.517909, 4.286473, 12.602916], [5.746329, 5.571438, 11.691906], [3.519519, 6.856213, 10.763863], [3.521255, 4.285549, 9.852998], [5.743542, 5.576775, 8.95117], [3.52308, 6.853022, 8.020344], [3.516153, 4.295859, 7.093191], [5.763783, 5.562912, 6.352482], [3.555531, 1.563006, 17.308591], [5.819553, 2.711886, 18.515772], [8.045828, 4.003172, 19.223833], [3.590014, 1.41978, 20.158418], [5.813187, 2.721496, 21.096531], [8.051853, 3.990571, 21.992853], [5.540161, 0.638702, 0.481548], [7.750602, 1.958293, 1.372927], [9.966729, 3.22857, 2.305082], [5.485066, 0.665919, 3.249003], [7.742144, 1.869108, 3.929925], [10.082044, 3.109724, 5.179231], [5.745636, 2.996304, 16.082647], [10.205497, 8.137081, 15.358216], [7.972718, 1.715997, 14.432941], [5.747759, 2.99235, 13.50243], [10.202079, 8.145835, 12.602858], [7.974364, 1.712311, 11.693486], [5.748296, 2.99721, 10.765129], [5.751825, 0.421368, 9.853209], [7.97316, 1.716192, 8.952729], [5.748222, 2.994224, 8.031447], [5.749772, 0.428838, 7.092188], [7.979682, 1.733846, 6.370581], [5.782809, 5.422561, 17.308742], [8.046317, 6.567592, 18.515074], [10.270007, 7.864908, 19.23076], [5.818923, 5.279012, 20.170605], [8.035723, 6.570875, 21.09641], [10.273548, 7.853976, 21.985069], [7.74794, 4.509001, 0.481168], [9.954663, 5.777691, 1.37135], [12.204756, 7.079475, 2.301441], [7.754837, 4.500832, 3.303542], [10.031816, 5.833121, 3.930368], [12.317745, 6.971282, 5.172784], [7.974053, 6.856999, 16.082289], [7.976657, 4.278279, 15.359019], [10.200749, 5.575535, 14.432793], [7.975946, 6.851707, 13.502173], [7.973759, 4.286632, 12.604004], [10.202507, 5.571673, 11.693017], [7.976124, 6.85579, 10.764903], [7.977059, 4.282287, 9.857579], [10.20189, 5.576244, 8.951548], [7.978279, 6.855523, 8.031794], [7.967338, 4.294457, 7.111576], [10.18671, 5.557925, 6.365795]]}, "relaxed_by_dft_angstrom": {"symbols": ["Mo", "Mo", "Mo", "Mo", "Mo", "Mo", "Mo", "Mo", "Mo", "Mo", "Mo", "Mo", "Mo", "Mo", "Mo", "Mo", "Mo", "Mo", "Mo", "Mo", "Mo", "Mo", "Mo", "Mo", "Mo", "Mo", "Mo", "Mo", "Mo", "Mo", "Mo", "Mo", "Mo", "Mo", "Mo", "Mo", "Mo", "Mo", "Mo", "Mo", "Mo", "Mo", "Mo", "Mo", "Mo", "Mo", "Mo", "Mo", "Mo", "Mo", "Mo", "Mo", "Mo", "Mo", "Mo", "Mo", "Mo", "Mo", "Mo", "Mo", "Mo", "Mo", "Mo", "Mo", "Mo", "Mo", "Mo", "Mo", "Mo", "Mo", "Mo", "Mo", "Mo", "Mo", "Mo", "Mo", "Mo", "Mo", "Mo", "Mo", "Al", "Mo", "Mo", "Mo", "Mo", "Mo", "Mo", "Mo", "Mo", "Mo", "Mo", "Mo", "Mo", "Mo", "Mo", "Mo"], "cell": [[8.912657, 0.0, 0.0], [4.456328, 7.718587, 0.0], [-1.931076, 0.771859, 22.430559]], "positions": [[-0.903083, 1.563736, 17.305168], [1.360552, 2.712906, 18.515314], [3.582447, 4.004744, 19.230974], [-0.865162, 1.420457, 20.153778], [1.3599, 2.715021, 21.106793], [3.578937, 3.990107, 21.987542], [1.042485, 0.639411, 0.49056], [3.296916, 1.931671, 1.365847], [5.528339, 3.231661, 2.306427], [1.10679, 0.6744, 3.245679], [3.297637, 1.932682, 3.937992], [5.641328, 3.098954, 5.183023], [1.290585, 2.993269, 16.083119], [5.747879, 8.134397, 15.358579], [3.515737, 1.714966, 14.43113], [1.292244, 2.990883, 13.502997], [5.746137, 8.143669, 12.602854], [3.51869, 1.712016, 11.692332], [1.292611, 2.99718, 10.767748], [1.288655, 0.420294, 9.856599], [3.515703, 1.715286, 8.950615], [1.300306, 2.992219, 8.04158], [1.277266, 0.42515, 7.101669], [3.514014, 1.713262, 6.362994], [1.325858, 5.427217, 17.302951], [3.593325, 6.568946, 18.511916], [5.81503, 7.872134, 19.231585], [1.362115, 5.280922, 20.151669], [3.594376, 6.57083, 21.095216], [5.816211, 7.865015, 21.987209], [3.289542, 4.53249, 0.490779], [5.560365, 5.77165, 1.360362], [7.745444, 7.070542, 2.307684], [3.292091, 4.45331, 3.249052], [5.461265, 5.829386, 3.923792], [7.872616, 6.969613, 5.184047], [3.51663, 6.854571, 16.080238], [3.520175, 4.27383, 15.359467], [5.745528, 5.573506, 14.433102], [3.51918, 6.84973, 13.502474], [3.519474, 4.287237, 12.603502], [5.747201, 5.57155, 11.694102], [3.519213, 6.857216, 10.76558], [3.521772, 4.287875, 9.856498], [5.740458, 5.576745, 8.954476], [3.521623, 6.853516, 8.023509], [3.513647, 4.296753, 7.100402], [5.76626, 5.56132, 6.350844], [3.553077, 1.565606, 17.303895], [5.818344, 2.715649, 18.513466], [8.048469, 4.004328, 19.230658], [3.589232, 1.420824, 20.152741], [5.8145, 2.726501, 21.09125], [8.054593, 3.989603, 21.987828], [5.543595, 0.635395, 0.489201], [7.752894, 1.965531, 1.36138], [9.958633, 3.233528, 2.314431], [5.491674, 0.664406, 3.228282], [7.740548, 1.85068, 3.923711], [10.090405, 3.103952, 5.198777], [5.745455, 2.990187, 16.079123], [10.204023, 8.134589, 15.358141], [7.9754, 1.714622, 14.433086], [5.746929, 2.990075, 13.50352], [10.203125, 8.144925, 12.602639], [7.975101, 1.712916, 11.694609], [5.746758, 2.996875, 10.765308], [5.752252, 0.421987, 9.854743], [7.971431, 1.713392, 8.956254], [5.743222, 2.993269, 8.03345], [5.748932, 0.425448, 7.093362], [7.980561, 1.747722, 6.372497], [5.782515, 5.42218, 17.31664], [8.041364, 6.568386, 18.511991], [10.270849, 7.866108, 19.239606], [5.817552, 5.280586, 20.174817], [8.033626, 6.57059, 21.092109], [10.27217, 7.855583, 21.967423], [7.749107, 4.508359, 0.479573], [9.950492, 5.774123, 1.360731], [12.212728, 7.074307, 2.317388], [7.75275, 4.506133, 3.353209], [10.048499, 5.844031, 3.927024], [12.308725, 6.982281, 5.139149], [7.975937, 6.855678, 16.079058], [7.975065, 4.274596, 15.3596], [10.202036, 5.571709, 14.433715], [7.976159, 6.850619, 13.503249], [7.973999, 4.286181, 12.60668], [10.202382, 5.571366, 11.69423], [7.976423, 6.857975, 10.765245], [7.974447, 4.284912, 9.855359], [10.202156, 5.576574, 8.955136], [7.977246, 6.861179, 8.033211], [7.969166, 4.287807, 7.13419], [10.176322, 5.549672, 6.367494]]}}, {"cell": "clean Σ5(310) tilt boundary", "k_mesh": [4, 3, 2], "energy_eV": -536478.7036538422, "stress_GPa": [[3.341, 0.0, -0.0], [0.0, 1.9473, -0.0], [-0.0, -0.0, 0.4191]], "total_site_moment_bohr_magnetons": 0.0, "start_made_by": "relaxation in the learned potential PET-OMat", "start_angstrom": {"symbols": ["Mo", "Mo", "Mo", "Mo", "Mo", "Mo", "Mo", "Mo", "Mo", "Mo", "Mo", "Mo", "Mo", "Mo", "Mo", "Mo", "Mo", "Mo", "Mo", "Mo", "Mo", "Mo", "Mo", "Mo", "Mo", "Mo", "Mo", "Mo", "Mo", "Mo", "Mo", "Mo", "Mo", "Mo", "Mo", "Mo", "Mo", "Mo", "Mo", "Mo", "Mo", "Mo", "Mo", "Mo", "Mo", "Mo", "Mo", "Mo", "Mo", "Mo", "Mo", "Mo", "Mo", "Mo", "Mo", "Mo", "Mo", "Mo", "Mo", "Mo", "Mo", "Mo", "Mo", "Mo", "Mo", "Mo", "Mo", "Mo", "Mo", "Mo", "Mo", "Mo", "Mo", "Mo", "Mo", "Mo", "Mo", "Mo", "Mo", "Mo", "Mo", "Mo", "Mo", "Mo", "Mo", "Mo", "Mo", "Mo", "Mo", "Mo", "Mo", "Mo", "Mo", "Mo", "Mo", "Mo", "Mo", "Mo", "Mo", "Mo", "Mo", "Mo", "Mo", "Mo", "Mo", "Mo", "Mo", "Mo"], "cell": [[9.4533, 0.0, 0.0], [0.0, 9.964653, 0.0], [0.0, 0.0, 18.447028]], "positions": [[1.595761, 3.231498, 14.533209], [3.253524, 1.236072, 15.439747], [3.229547, 4.246029, 16.446156], [1.664673, 2.236497, 17.459469], [0.089123, 0.262707, 18.42249], [3.229547, 3.235501, 0.988775], [1.677974, 1.263132, 1.995184], [1.595761, 4.250032, 2.901722], [3.5426, 2.213315, 4.105708], [1.96705, 0.285889, 13.329222], [2.338338, 3.231498, 12.125236], [0.680576, 1.236072, 11.218698], [3.855652, 4.246029, 10.212289], [2.269427, 2.236497, 9.198976], [0.693877, 0.262707, 8.235955], [3.855652, 3.235501, 7.222642], [2.256126, 1.263132, 6.216233], [2.338338, 4.250032, 5.309695], [3.171311, 8.213825, 14.533209], [4.829074, 6.218399, 15.439747], [4.805097, 9.228356, 16.446156], [3.240223, 7.218823, 17.459469], [1.664673, 5.245033, 18.42249], [4.805097, 8.217828, 0.988775], [3.253524, 6.245458, 1.995184], [3.171311, 9.232358, 2.901722], [5.11815, 7.195641, 4.105708], [3.5426, 5.268216, 13.329222], [3.913888, 8.213825, 12.125236], [2.256126, 6.218399, 11.218698], [5.431202, 9.228356, 10.212289], [3.844977, 7.218823, 9.198976], [2.269427, 5.245033, 8.235955], [5.431202, 8.217828, 7.222642], [3.831676, 6.245458, 6.216233], [3.913888, 9.232358, 5.309695], [4.746861, 3.231498, 14.533209], [6.404624, 1.236072, 15.439747], [6.380647, 4.246029, 16.446156], [4.815773, 2.236497, 17.459469], [3.240223, 0.262707, 18.42249], [6.380647, 3.235501, 0.988775], [4.829074, 1.263132, 1.995184], [4.746861, 4.250032, 2.901722], [6.6937, 2.213315, 4.105708], [5.11815, 0.285889, 13.329222], [5.489438, 3.231498, 12.125236], [3.831676, 1.236072, 11.218698], [7.006752, 4.246029, 10.212289], [5.420527, 2.236497, 9.198976], [3.844977, 0.262707, 8.235955], [7.006752, 3.235501, 7.222642], [5.407226, 1.263132, 6.216233], [5.489438, 4.250032, 5.309695], [6.322411, 8.213825, 14.533209], [7.980174, 6.218399, 15.439747], [7.956197, 9.228356, 16.446156], [6.391323, 7.218823, 17.459469], [4.815773, 5.245033, 18.42249], [7.956197, 8.217828, 0.988775], [6.404624, 6.245458, 1.995184], [6.322411, 9.232358, 2.901722], [8.26925, 7.195641, 4.105708], [6.6937, 5.268216, 13.329222], [7.064988, 8.213825, 12.125236], [5.407226, 6.218399, 11.218698], [8.582302, 9.228356, 10.212289], [6.996077, 7.218823, 9.198976], [5.420527, 5.245033, 8.235955], [8.582302, 8.217828, 7.222642], [6.982776, 6.245458, 6.216233], [7.064988, 9.232358, 5.309695], [7.897961, 3.231498, 14.533209], [0.102424, 1.236072, 15.439747], [0.078447, 4.246029, 16.446156], [7.966873, 2.236497, 17.459469], [6.391323, 0.262707, 18.42249], [0.078447, 3.235501, 0.988775], [7.980174, 1.263132, 1.995184], [7.897961, 4.250032, 2.901722], [0.3915, 2.213315, 4.105708], [8.26925, 0.285889, 13.329222], [8.640538, 3.231498, 12.125236], [6.982776, 1.236072, 11.218698], [0.704552, 4.246029, 10.212289], [8.571627, 2.236497, 9.198976], [6.996077, 0.262707, 8.235955], [0.704552, 3.235501, 7.222642], [8.558326, 1.263132, 6.216233], [8.640538, 4.250032, 5.309695], [0.020211, 8.213825, 14.533209], [1.677974, 6.218399, 15.439747], [1.653997, 9.228356, 16.446156], [0.089123, 7.218823, 17.459469], [7.966873, 5.245033, 18.42249], [1.653997, 8.217828, 0.988775], [0.102424, 6.245458, 1.995184], [0.020211, 9.232358, 2.901722], [1.96705, 7.195641, 4.105708], [0.3915, 5.268216, 13.329222], [0.762788, 8.213825, 12.125236], [8.558326, 6.218399, 11.218698], [2.280102, 9.228356, 10.212289], [0.693877, 7.218823, 9.198976], [8.571627, 5.245033, 8.235955], [2.280102, 8.217828, 7.222642], [0.680576, 6.245458, 6.216233], [0.762788, 9.232358, 5.309695]]}, "relaxed_by_dft_angstrom": {"symbols": ["Mo", "Mo", "Mo", "Mo", "Mo", "Mo", "Mo", "Mo", "Mo", "Mo", "Mo", "Mo", "Mo", "Mo", "Mo", "Mo", "Mo", "Mo", "Mo", "Mo", "Mo", "Mo", "Mo", "Mo", "Mo", "Mo", "Mo", "Mo", "Mo", "Mo", "Mo", "Mo", "Mo", "Mo", "Mo", "Mo", "Mo", "Mo", "Mo", "Mo", "Mo", "Mo", "Mo", "Mo", "Mo", "Mo", "Mo", "Mo", "Mo", "Mo", "Mo", "Mo", "Mo", "Mo", "Mo", "Mo", "Mo", "Mo", "Mo", "Mo", "Mo", "Mo", "Mo", "Mo", "Mo", "Mo", "Mo", "Mo", "Mo", "Mo", "Mo", "Mo", "Mo", "Mo", "Mo", "Mo", "Mo", "Mo", "Mo", "Mo", "Mo", "Mo", "Mo", "Mo", "Mo", "Mo", "Mo", "Mo", "Mo", "Mo", "Mo", "Mo", "Mo", "Mo", "Mo", "Mo", "Mo", "Mo", "Mo", "Mo", "Mo", "Mo", "Mo", "Mo", "Mo", "Mo", "Mo", "Mo"], "cell": [[9.4533, 0.0, 0.0], [0.0, 9.964653, 0.0], [0.0, 0.0, 18.447028]], "positions": [[1.545399, 3.231397, 14.525687], [3.215386, 1.236383, 15.444027], [3.210681, 4.246553, 16.451432], [1.638104, 2.239576, 17.453276], [0.062554, 0.259628, 18.428683], [3.210681, 3.234977, 0.983498], [1.639836, 1.262821, 1.990903], [1.545399, 4.250133, 2.909244], [3.5426, 2.216938, 4.105708], [1.96705, 0.282266, 13.329222], [2.388701, 3.231397, 12.132758], [0.718713, 1.236383, 11.214417], [3.874518, 4.246553, 10.207012], [2.295996, 2.239576, 9.205169], [0.720446, 0.259628, 8.229762], [3.874518, 3.234977, 7.227918], [2.294263, 1.262821, 6.220513], [2.388701, 4.250133, 5.302173], [3.120949, 8.213724, 14.525687], [4.790936, 6.218709, 15.444027], [4.786231, 9.22888, 16.451432], [3.213654, 7.221902, 17.453276], [1.638104, 5.241955, 18.428683], [4.786231, 8.217304, 0.983498], [3.215386, 6.245147, 1.990903], [3.120949, 9.23246, 2.909244], [5.11815, 7.199264, 4.105708], [3.5426, 5.264593, 13.329222], [3.964251, 8.213724, 12.132758], [2.294263, 6.218709, 11.214417], [5.450068, 9.22888, 10.207012], [3.871546, 7.221902, 9.205169], [2.295996, 5.241955, 8.229762], [5.450068, 8.217304, 7.227918], [3.869813, 6.245147, 6.220513], [3.964251, 9.23246, 5.302173], [4.696499, 3.231397, 14.525687], [6.366486, 1.236383, 15.444027], [6.361781, 4.246553, 16.451432], [4.789204, 2.239576, 17.453276], [3.213654, 0.259628, 18.428683], [6.361781, 3.234977, 0.983498], [4.790936, 1.262821, 1.990903], [4.696499, 4.250133, 2.909244], [6.6937, 2.216938, 4.105708], [5.11815, 0.282266, 13.329222], [5.539801, 3.231397, 12.132758], [3.869813, 1.236383, 11.214417], [7.025618, 4.246553, 10.207012], [5.447096, 2.239576, 9.205169], [3.871546, 0.259628, 8.229762], [7.025618, 3.234977, 7.227918], [5.445363, 1.262821, 6.220513], [5.539801, 4.250133, 5.302173], [6.272049, 8.213724, 14.525687], [7.942036, 6.218709, 15.444027], [7.937331, 9.22888, 16.451432], [6.364754, 7.221902, 17.453276], [4.789204, 5.241955, 18.428683], [7.937331, 8.217304, 0.983498], [6.366486, 6.245147, 1.990903], [6.272049, 9.23246, 2.909244], [8.26925, 7.199264, 4.105708], [6.6937, 5.264593, 13.329222], [7.115351, 8.213724, 12.132758], [5.445363, 6.218709, 11.214417], [8.601168, 9.22888, 10.207012], [7.022646, 7.221902, 9.205169], [5.447096, 5.241955, 8.229762], [8.601168, 8.217304, 7.227918], [7.020913, 6.245147, 6.220513], [7.115351, 9.23246, 5.302173], [7.847599, 3.231397, 14.525687], [0.064286, 1.236383, 15.444027], [0.059581, 4.246553, 16.451432], [7.940304, 2.239576, 17.453276], [6.364754, 0.259628, 18.428683], [0.059581, 3.234977, 0.983498], [7.942036, 1.262821, 1.990903], [7.847599, 4.250133, 2.909244], [0.3915, 2.216938, 4.105708], [8.26925, 0.282266, 13.329222], [8.690901, 3.231397, 12.132758], [7.020913, 1.236383, 11.214417], [0.723418, 4.246553, 10.207012], [8.598196, 2.239576, 9.205169], [7.022646, 0.259628, 8.229762], [0.723418, 3.234977, 7.227918], [8.596463, 1.262821, 6.220513], [8.690901, 4.250133, 5.302173], [-0.030151, 8.213724, 14.525687], [1.639836, 6.218709, 15.444027], [1.635131, 9.22888, 16.451432], [0.062554, 7.221902, 17.453276], [7.940304, 5.241955, 18.428683], [1.635131, 8.217304, 0.983498], [0.064286, 6.245147, 1.990903], [-0.030151, 9.23246, 2.909244], [1.96705, 7.199264, 4.105708], [0.3915, 5.264593, 13.329222], [0.813151, 8.213724, 12.132758], [8.596463, 6.218709, 11.214417], [2.298968, 9.22888, 10.207012], [0.720446, 7.221902, 9.205169], [8.598196, 5.241955, 8.229762], [2.298968, 8.217304, 7.227918], [0.718713, 6.245147, 6.220513], [0.813151, 9.23246, 5.302173]]}}, {"cell": "Σ5(310) tilt boundary with one Al", "site": "in place of one Mo, 0.1 Å from site 2, with like sites only 2.54 Å apart, 13 neighbours at 2.58–3.41 Å and the next at 4.04", "energy_from_the_grain_eV": -0.144, "k_mesh": [4, 3, 2], "energy_eV": -532052.3084054651, "stress_GPa": [[3.5109, 0.0189, 0.0723], [0.0189, 2.1535, -0.1265], [0.0723, -0.1265, 0.5136]], "total_site_moment_bohr_magnetons": 0.0, "start_made_by": "relaxation in the learned potential PET-OMat", "start_angstrom": {"symbols": ["Mo", "Mo", "Mo", "Mo", "Mo", "Mo", "Mo", "Mo", "Mo", "Mo", "Mo", "Mo", "Mo", "Mo", "Mo", "Mo", "Mo", "Mo", "Mo", "Mo", "Mo", "Mo", "Mo", "Mo", "Mo", "Mo", "Mo", "Mo", "Mo", "Mo", "Mo", "Mo", "Mo", "Mo", "Mo", "Mo", "Mo", "Mo", "Mo", "Mo", "Mo", "Mo", "Mo", "Mo", "Mo", "Mo", "Mo", "Mo", "Mo", "Mo", "Mo", "Mo", "Mo", "Mo", "Mo", "Mo", "Mo", "Mo", "Mo", "Mo", "Mo", "Al", "Mo", "Mo", "Mo", "Mo", "Mo", "Mo", "Mo", "Mo", "Mo", "Mo", "Mo", "Mo", "Mo", "Mo", "Mo", "Mo", "Mo", "Mo", "Mo", "Mo", "Mo", "Mo", "Mo", "Mo", "Mo", "Mo", "Mo", "Mo", "Mo", "Mo", "Mo", "Mo", "Mo", "Mo", "Mo", "Mo", "Mo", "Mo", "Mo", "Mo", "Mo", "Mo", "Mo", "Mo", "Mo", "Mo"], "cell": [[9.4533, 0.0, 0.0], [0.0, 9.964653, 0.0], [0.0, 0.0, 18.447028]], "positions": [[1.54753, 3.225804, 14.53136], [3.220626, 1.235508, 15.453623], [3.216303, 4.244075, 16.463423], [1.645422, 2.237659, 17.464047], [0.071535, 0.261055, 18.432095], [3.21608, 3.227032, 0.996304], [1.64384, 1.25877, 2.004876], [1.549182, 4.253031, 2.913123], [3.546015, 2.217759, 4.112058], [1.968741, 0.284066, 13.33764], [2.384616, 3.237859, 12.138137], [0.716233, 1.242214, 11.221656], [3.870968, 4.255053, 10.213271], [2.291226, 2.246442, 9.212417], [0.714081, 0.265741, 8.234139], [3.869078, 3.246184, 7.234787], [2.285381, 1.270803, 6.229492], [2.384472, 4.253328, 5.308057], [3.128532, 8.215492, 14.53626], [4.797685, 6.215091, 15.452335], [4.791844, 9.226949, 16.456931], [3.215747, 7.217089, 17.458327], [1.641538, 5.249463, 18.431707], [4.789131, 8.203604, 0.971997], [3.221587, 6.24226, 1.996377], [3.142906, 9.231117, 2.910288], [5.11409, 7.198694, 4.138989], [3.542911, 5.267072, 13.340883], [3.963852, 8.220333, 12.140748], [2.292175, 6.226562, 11.218541], [5.447357, 9.2368, 10.214635], [3.868072, 7.22945, 9.208508], [2.291447, 5.248973, 8.235587], [5.443921, 8.231619, 7.231717], [3.86687, 6.252838, 6.217442], [3.951037, 9.240071, 5.312753], [4.698636, 3.229534, 14.530601], [6.369508, 1.227564, 15.477015], [6.365908, 4.241391, 16.46014], [4.795251, 2.235996, 17.46071], [3.223131, 0.25767, 18.436977], [6.364873, 3.239754, 0.995109], [4.792459, 1.27496, 1.993801], [4.694693, 4.26222, 2.917997], [6.689375, 2.214198, 4.097798], [5.121507, 0.288625, 13.337362], [5.535448, 3.240105, 12.137323], [3.866804, 1.243754, 11.223823], [7.023268, 4.255325, 10.211839], [5.443125, 2.247923, 9.213799], [3.867507, 0.268637, 8.240056], [7.021754, 3.240658, 7.235898], [5.436953, 1.274828, 6.233953], [5.539381, 4.251707, 5.302855], [6.275424, 8.215402, 14.530817], [7.945806, 6.214728, 15.45134], [7.943149, 9.23056, 16.448478], [6.369522, 7.216141, 17.455955], [4.795206, 5.233472, 18.437034], [7.979824, 8.196101, 0.93963], [6.376278, 6.270747, 2.012458], [6.338672, 9.200653, 2.857584], [8.261079, 7.214843, 4.106783], [6.695596, 5.265484, 13.335553], [7.114643, 8.218388, 12.13734], [5.443321, 6.226805, 11.220355], [8.598743, 9.233034, 10.20832], [7.018625, 7.230464, 9.206143], [5.444113, 5.252451, 8.231726], [8.583878, 8.231124, 7.21671], [7.012821, 6.247765, 6.219536], [7.096553, 9.25551, 5.328464], [7.846992, 3.227491, 14.529658], [0.066839, 1.234868, 15.451102], [0.063143, 4.243932, 16.461241], [7.947416, 2.236632, 17.460694], [6.371543, 0.237962, 18.482009], [0.068146, 3.231784, 0.992806], [7.95919, 1.276156, 1.995017], [7.847043, 4.250109, 2.91627], [0.395084, 2.218267, 4.115661], [8.271824, 0.282515, 13.334521], [8.686845, 3.235396, 12.137686], [7.018199, 1.244565, 11.225984], [0.720345, 4.253264, 10.210998], [8.593852, 2.246608, 9.210914], [7.018604, 0.267878, 8.241461], [0.718193, 3.241812, 7.232516], [8.582621, 1.267478, 6.223803], [8.684517, 4.25474, 5.305954], [-0.025506, 8.212701, 14.535337], [1.64699, 6.214297, 15.435067], [1.642353, 9.227872, 16.46202], [0.072879, 7.218131, 17.458644], [7.941252, 5.229428, 18.435749], [1.653725, 8.219376, 0.994702], [0.071697, 6.240392, 1.995014], [-0.03526, 9.227451, 2.900149], [1.962365, 7.200247, 4.113063], [0.393241, 5.263613, 13.337336], [0.812224, 8.217878, 12.139048], [8.594813, 6.225289, 11.220069], [2.295348, 9.234576, 10.214044], [0.716794, 7.226833, 9.212211], [8.594001, 5.254539, 8.232264], [2.289623, 8.226069, 7.229543], [0.712008, 6.253459, 6.220857], [0.809951, 9.240816, 5.302901]]}, "relaxed_by_dft_angstrom": {"symbols": ["Mo", "Mo", "Mo", "Mo", "Mo", "Mo", "Mo", "Mo", "Mo", "Mo", "Mo", "Mo", "Mo", "Mo", "Mo", "Mo", "Mo", "Mo", "Mo", "Mo", "Mo", "Mo", "Mo", "Mo", "Mo", "Mo", "Mo", "Mo", "Mo", "Mo", "Mo", "Mo", "Mo", "Mo", "Mo", "Mo", "Mo", "Mo", "Mo", "Mo", "Mo", "Mo", "Mo", "Mo", "Mo", "Mo", "Mo", "Mo", "Mo", "Mo", "Mo", "Mo", "Mo", "Mo", "Mo", "Mo", "Mo", "Mo", "Mo", "Mo", "Mo", "Al", "Mo", "Mo", "Mo", "Mo", "Mo", "Mo", "Mo", "Mo", "Mo", "Mo", "Mo", "Mo", "Mo", "Mo", "Mo", "Mo", "Mo", "Mo", "Mo", "Mo", "Mo", "Mo", "Mo", "Mo", "Mo", "Mo", "Mo", "Mo", "Mo", "Mo", "Mo", "Mo", "Mo", "Mo", "Mo", "Mo", "Mo", "Mo", "Mo", "Mo", "Mo", "Mo", "Mo", "Mo", "Mo", "Mo"], "cell": [[9.4533, 0.0, 0.0], [0.0, 9.964653, 0.0], [0.0, 0.0, 18.447028]], "positions": [[1.543588, 3.225677, 14.529703], [3.218668, 1.236796, 15.456404], [3.210574, 4.243392, 16.462277], [1.637297, 2.237024, 17.465791], [0.070166, 0.258895, 18.429236], [3.208895, 3.226518, 0.994248], [1.641013, 1.252537, 2.00876], [1.54206, 4.249879, 2.913608], [3.549967, 2.220979, 4.114511], [1.969349, 0.28595, 13.335047], [2.384364, 3.241217, 12.139003], [0.716589, 1.24292, 11.221119], [3.874658, 4.253814, 10.213066], [2.296091, 2.245498, 9.213013], [0.721066, 0.266203, 8.234433], [3.876784, 3.244692, 7.231666], [2.287437, 1.274908, 6.22839], [2.397644, 4.25866, 5.303474], [3.129221, 8.218253, 14.539824], [4.798056, 6.21502, 15.453477], [4.784155, 9.229654, 16.451464], [3.210155, 7.217703, 17.457913], [1.634616, 5.249156, 18.431579], [4.77851, 8.2067, 0.973899], [3.217873, 6.239406, 1.995033], [3.14789, 9.231035, 2.911103], [5.113742, 7.211295, 4.146166], [3.539912, 5.269357, 13.34242], [3.974125, 8.216231, 12.145776], [2.292772, 6.223573, 11.217012], [5.451959, 9.236008, 10.217011], [3.87471, 7.231043, 9.208235], [2.293876, 5.250476, 8.238677], [5.452415, 8.231733, 7.230571], [3.870377, 6.251602, 6.217369], [3.961968, 9.241466, 5.305249], [4.693884, 3.231323, 14.526209], [6.368687, 1.229549, 15.471918], [6.35958, 4.239725, 16.456435], [4.787398, 2.236444, 17.45649], [3.209982, 0.257744, 18.436031], [6.357611, 3.241404, 0.995478], [4.78602, 1.274205, 1.99315], [4.697715, 4.263801, 2.917778], [6.690854, 2.19859, 4.09991], [5.119783, 0.291362, 13.337249], [5.535736, 3.241967, 12.137664], [3.867653, 1.241421, 11.223947], [7.027349, 4.2537, 10.209735], [5.450029, 2.247427, 9.213649], [3.871537, 0.269391, 8.239768], [7.028848, 3.244518, 7.232375], [5.433892, 1.277857, 6.239496], [5.545159, 4.247649, 5.299737], [6.273132, 8.215223, 14.529708], [7.94628, 6.213976, 15.451903], [7.935071, 9.230347, 16.446373], [6.362822, 7.209807, 17.453033], [4.790009, 5.233316, 18.435136], [7.96307, 8.196577, 0.944321], [6.376448, 6.273541, 2.009184], [6.349278, 9.21275, 2.863897], [8.256049, 7.210508, 4.114532], [6.695196, 5.262779, 13.337004], [7.121264, 8.218134, 12.142358], [5.443718, 6.224601, 11.218691], [8.604123, 9.232265, 10.212651], [7.023251, 7.230758, 9.210075], [5.445867, 5.252965, 8.232347], [8.591586, 8.234418, 7.22078], [7.012654, 6.248662, 6.227209], [7.110312, 9.262679, 5.331443], [7.841963, 3.225573, 14.525933], [0.068141, 1.234593, 15.452937], [0.056727, 4.240552, 16.461657], [7.940479, 2.236421, 17.456863], [6.361108, 0.23836, 18.477359], [0.062059, 3.227436, 0.995556], [7.954304, 1.262418, 1.982499], [7.836847, 4.240677, 2.918958], [0.386376, 2.229323, 4.119131], [8.273531, 0.286629, 13.334568], [8.688609, 3.234429, 12.138145], [7.019426, 1.242679, 11.225333], [0.724405, 4.253193, 10.210339], [8.599448, 2.24548, 9.212394], [7.026744, 0.269504, 8.2439], [0.723219, 3.244383, 7.229009], [8.587237, 1.271326, 6.222977], [8.692416, 4.263426, 5.300484], [-0.03091, 8.212836, 14.536156], [1.648432, 6.217054, 15.433569], [1.635819, 9.225583, 16.459067], [0.067137, 7.21599, 17.455874], [7.93672, 5.230672, 18.438336], [1.644993, 8.217123, 0.994536], [0.070522, 6.233755, 1.999757], [-0.047708, 9.217738, 2.903471], [1.971829, 7.198349, 4.113045], [0.390424, 5.261126, 13.335796], [0.819835, 8.216808, 12.143638], [8.595758, 6.222563, 11.219265], [2.300725, 9.231867, 10.218687], [0.722773, 7.228154, 9.212624], [8.595399, 5.254046, 8.232253], [2.295743, 8.226659, 7.225422], [0.715989, 6.259936, 6.224015], [0.822856, 9.245493, 5.294381]]}}, {"cell": "Σ5(310) tilt boundary with one Al", "site": "in place of one Mo, 0.1 Å from site 1, 14 neighbours at 2.65–3.31 Å and the next at 4.14", "energy_from_the_grain_eV": 0.019, "k_mesh": [4, 3, 2], "energy_eV": -532052.145010418, "stress_GPa": [[3.374, -0.0, 0.0337], [-0.0, 2.0424, -0.0], [0.0337, -0.0, 0.4035]], "total_site_moment_bohr_magnetons": 0.0, "start_made_by": "relaxation in the learned potential PET-OMat", "start_angstrom": {"symbols": ["Mo", "Mo", "Mo", "Mo", "Mo", "Mo", "Mo", "Mo", "Mo", "Mo", "Mo", "Mo", "Mo", "Mo", "Mo", "Mo", "Mo", "Mo", "Mo", "Mo", "Mo", "Mo", "Mo", "Mo", "Mo", "Mo", "Mo", "Mo", "Mo", "Mo", "Mo", "Mo", "Mo", "Mo", "Mo", "Mo", "Mo", "Mo", "Mo", "Mo", "Mo", "Mo", "Mo", "Mo", "Al", "Mo", "Mo", "Mo", "Mo", "Mo", "Mo", "Mo", "Mo", "Mo", "Mo", "Mo", "Mo", "Mo", "Mo", "Mo", "Mo", "Mo", "Mo", "Mo", "Mo", "Mo", "Mo", "Mo", "Mo", "Mo", "Mo", "Mo", "Mo", "Mo", "Mo", "Mo", "Mo", "Mo", "Mo", "Mo", "Mo", "Mo", "Mo", "Mo", "Mo", "Mo", "Mo", "Mo", "Mo", "Mo", "Mo", "Mo", "Mo", "Mo", "Mo", "Mo", "Mo", "Mo", "Mo", "Mo", "Mo", "Mo", "Mo", "Mo", "Mo", "Mo", "Mo", "Mo"], "cell": [[9.4533, 0.0, 0.0], [0.0, 9.964653, 0.0], [0.0, 0.0, 18.447028]], "positions": [[1.546591, 3.234769, 14.531518], [3.215819, 1.238996, 15.452275], [3.21083, 4.251381, 16.456289], [1.638934, 2.243157, 17.463246], [0.067903, 0.260842, 18.433288], [3.211324, 3.237834, 0.986979], [1.634761, 1.266472, 2.003841], [1.5492, 4.248219, 2.915765], [3.566134, 2.233487, 4.113671], [1.968191, 0.28681, 13.334998], [2.389792, 3.234769, 12.138477], [0.720564, 1.238996, 11.217719], [3.876242, 4.251207, 10.212026], [2.29745, 2.243157, 9.206749], [0.722289, 0.262467, 8.227876], [3.877435, 3.240417, 7.234869], [2.301622, 1.266472, 6.219126], [2.387183, 4.248219, 5.307202], [3.121558, 8.217991, 14.532859], [4.791561, 6.222801, 15.448873], [4.78758, 9.231597, 16.459211], [3.215184, 7.225024, 17.462423], [1.639289, 5.244462, 18.438899], [4.790073, 8.214372, 0.993177], [3.221999, 6.239406, 2.003287], [3.116693, 9.230403, 2.917399], [5.120901, 7.206571, 4.112727], [3.542818, 5.269138, 13.334351], [3.963948, 8.217013, 12.136407], [2.295196, 6.221312, 11.218957], [5.451852, 9.231735, 10.211286], [3.871794, 7.225584, 9.20621], [2.297095, 5.244462, 8.231096], [5.452485, 8.215631, 7.232036], [3.869702, 6.24668, 6.219559], [3.973097, 9.23945, 5.308928], [4.695594, 3.235859, 14.52849], [6.367624, 1.240738, 15.44588], [6.362856, 4.249095, 16.46045], [4.78968, 2.24525, 17.447676], [3.214094, 0.262467, 18.442119], [6.359591, 3.239072, 0.981637], [4.77287, 1.262657, 1.967546], [4.708182, 4.25, 2.916592], [6.694841, 2.121195, 4.111484], [5.118221, 0.284206, 13.334036], [5.541206, 3.236561, 12.141283], [3.870713, 1.239262, 11.218843], [7.026826, 4.249095, 10.209544], [5.447173, 2.244883, 9.221546], [3.86848, 0.260842, 8.236707], [7.03009, 3.239072, 7.241329], [5.443622, 1.262927, 6.270647], [5.540897, 4.254223, 5.315388], [6.273112, 8.217104, 14.530979], [7.943751, 6.22302, 15.450463], [7.937829, 9.231735, 16.458708], [6.366929, 7.224489, 17.459185], [4.789489, 5.247517, 18.430627], [7.937196, 8.215631, 0.99093], [6.370945, 6.247197, 2.000616], [6.268611, 9.247926, 2.911379], [8.268782, 7.206571, 4.11024], [6.694841, 5.269919, 13.334998], [7.116571, 8.217104, 12.139016], [5.445931, 6.22302, 11.219532], [8.602102, 9.231597, 10.210783], [7.022754, 7.224489, 9.21081], [5.4466, 5.24557, 8.235373], [8.599609, 8.214372, 7.229789], [7.018738, 6.247197, 6.22235], [7.121072, 9.247926, 5.311588], [7.848478, 3.236561, 14.528712], [0.06567, 1.239262, 15.451151], [0.060139, 4.251207, 16.457968], [7.942511, 2.244883, 17.448449], [6.36554, 0.264141, 18.427141], [0.058947, 3.240417, 0.988098], [7.946061, 1.262927, 1.952319], [7.848787, 4.254223, 2.907579], [0.370249, 2.233487, 4.109296], [8.271461, 0.284206, 13.335959], [8.694089, 3.235859, 12.141505], [7.022058, 1.240738, 11.224114], [0.725551, 4.251381, 10.213705], [8.600004, 2.24525, 9.222319], [7.024144, 0.264141, 8.242855], [0.725058, 3.237834, 7.235987], [8.616812, 1.262657, 6.25542], [8.681501, 4.25, 5.306375], [-0.027564, 8.217013, 14.533589], [1.641186, 6.221312, 15.451037], [1.636655, 9.230009, 16.450823], [0.06459, 7.225584, 17.463785], [7.943084, 5.24557, 18.434622], [1.636777, 8.225015, 0.989212], [0.06668, 6.24668, 2.003407], [-0.036714, 9.23945, 2.914039], [1.968191, 7.200614, 4.111484], [0.393565, 5.269138, 13.335644], [0.814826, 8.217991, 12.137136], [8.598121, 6.222801, 11.221121], [2.299726, 9.230009, 10.219171], [0.721199, 7.225024, 9.207572], [8.600195, 5.247517, 8.239368], [2.299604, 8.225015, 7.233754], [0.714383, 6.239406, 6.219679], [0.81969, 9.230403, 5.305568]]}, "relaxed_by_dft_angstrom": {"symbols": ["Mo", "Mo", "Mo", "Mo", "Mo", "Mo", "Mo", "Mo", "Mo", "Mo", "Mo", "Mo", "Mo", "Mo", "Mo", "Mo", "Mo", "Mo", "Mo", "Mo", "Mo", "Mo", "Mo", "Mo", "Mo", "Mo", "Mo", "Mo", "Mo", "Mo", "Mo", "Mo", "Mo", "Mo", "Mo", "Mo", "Mo", "Mo", "Mo", "Mo", "Mo", "Mo", "Mo", "Mo", "Al", "Mo", "Mo", "Mo", "Mo", "Mo", "Mo", "Mo", "Mo", "Mo", "Mo", "Mo", "Mo", "Mo", "Mo", "Mo", "Mo", "Mo", "Mo", "Mo", "Mo", "Mo", "Mo", "Mo", "Mo", "Mo", "Mo", "Mo", "Mo", "Mo", "Mo", "Mo", "Mo", "Mo", "Mo", "Mo", "Mo", "Mo", "Mo", "Mo", "Mo", "Mo", "Mo", "Mo", "Mo", "Mo", "Mo", "Mo", "Mo", "Mo", "Mo", "Mo", "Mo", "Mo", "Mo", "Mo", "Mo", "Mo", "Mo", "Mo", "Mo", "Mo", "Mo", "Mo"], "cell": [[9.4533, 0.0, 0.0], [0.0, 9.964653, 0.0], [0.0, 0.0, 18.447028]], "positions": [[1.545344, 3.232978, 14.527738], [3.218716, 1.234942, 15.454481], [3.208451, 4.248899, 16.456271], [1.637839, 2.239735, 17.459125], [0.068536, 0.259672, 18.427703], [3.204501, 3.239726, 0.986057], [1.644344, 1.268795, 2.010103], [1.541262, 4.250891, 2.916097], [3.565472, 2.240315, 4.111125], [1.968191, 0.287236, 13.334997], [2.391039, 3.232978, 12.142256], [0.717666, 1.234942, 11.215513], [3.877211, 4.248247, 10.212695], [2.298544, 2.239735, 9.21087], [0.723488, 0.260118, 8.229056], [3.880348, 3.230167, 7.230853], [2.292039, 1.268795, 6.212864], [2.395121, 4.250891, 5.306869], [3.11651, 8.216061, 14.530834], [4.794374, 6.219231, 15.451022], [4.785264, 9.228611, 16.457803], [3.213003, 7.224795, 17.462479], [1.635346, 5.24226, 18.438617], [4.788665, 8.213781, 0.995168], [3.226757, 6.239363, 2.000439], [3.122325, 9.231985, 2.92196], [5.110402, 7.212971, 4.103503], [3.54438, 5.268964, 13.335587], [3.969994, 8.217053, 12.140764], [2.294413, 6.217634, 11.220236], [5.455982, 9.23066, 10.214357], [3.875819, 7.22284, 9.209758], [2.301037, 5.24226, 8.231377], [5.453756, 8.218399, 7.231088], [3.87032, 6.246686, 6.230299], [3.96393, 9.241076, 5.312914], [4.69511, 3.237239, 14.526373], [6.369109, 1.239494, 15.447003], [6.361393, 4.246875, 16.46332], [4.789315, 2.243473, 17.449868], [3.212895, 0.260118, 18.440939], [6.355829, 3.236554, 0.99897], [4.784499, 1.272101, 1.96789], [4.703982, 4.249348, 2.916008], [6.694841, 2.150992, 4.111483], [5.118168, 0.287624, 13.334561], [5.543287, 3.237514, 12.142017], [3.867796, 1.238416, 11.217505], [7.02829, 4.246875, 10.206675], [5.449172, 2.242767, 9.219382], [3.867847, 0.259672, 8.242291], [7.033854, 3.236554, 7.223997], [5.436968, 1.253968, 6.262277], [5.524081, 4.259228, 5.320101], [6.268535, 8.217846, 14.529421], [7.94529, 6.222114, 15.451309], [7.933701, 9.23066, 16.455638], [6.363972, 7.222944, 17.460062], [4.785938, 5.24776, 18.431888], [7.935926, 8.218399, 0.991879], [6.375925, 6.250535, 2.006936], [6.267459, 9.25673, 2.919204], [8.279281, 7.212971, 4.119464], [6.694841, 5.269355, 13.334997], [7.121147, 8.217846, 12.140574], [5.444393, 6.222114, 11.218686], [8.604419, 9.228611, 10.212192], [7.025711, 7.222944, 9.209933], [5.450081, 5.246239, 8.236727], [8.601018, 8.213781, 7.227799], [7.013757, 6.250535, 6.21603], [7.122223, 9.25673, 5.303763], [7.846395, 3.237514, 14.527977], [0.068587, 1.238416, 15.45249], [0.059172, 4.248247, 16.457299], [7.940511, 2.242767, 17.450613], [6.367814, 0.260206, 18.426145], [0.056034, 3.230167, 0.992114], [7.952714, 1.253968, 1.960689], [7.865602, 4.259228, 2.902865], [0.370911, 2.240315, 4.111841], [8.271515, 0.287624, 13.335433], [8.694572, 3.237239, 12.143621], [7.020574, 1.239494, 11.222992], [0.727932, 4.248899, 10.213724], [8.600368, 2.243473, 9.220127], [7.021869, 0.260206, 8.24385], [0.731882, 3.239726, 7.23691], [8.605184, 1.272101, 6.255076], [8.685701, 4.249348, 5.306958], [-0.033611, 8.217053, 14.529231], [1.641969, 6.217634, 15.449759], [1.632652, 9.229303, 16.450782], [0.060563, 7.22284, 17.460236], [7.939601, 5.246239, 18.433267], [1.634015, 8.225508, 0.991856], [0.066063, 6.246686, 1.992668], [-0.027548, 9.241076, 2.910052], [1.968191, 7.199945, 4.111483], [0.392003, 5.268964, 13.334408], [0.819873, 8.216061, 12.139161], [8.595308, 6.219231, 11.218973], [2.303731, 9.229303, 10.219213], [0.72338, 7.224795, 9.207516], [8.603745, 5.24776, 8.238107], [2.302368, 8.225508, 7.231111], [0.709626, 6.239363, 6.222528], [0.814058, 9.231985, 5.301006]]}}, {"cell": "Σ5(310) tilt boundary with one Al", "site": "in place of one Mo, 0.1 Å from site 3, 13 neighbours at 2.71–3.15 Å and the next at 4.04", "energy_from_the_grain_eV": 0.093, "k_mesh": [4, 3, 2], "energy_eV": -532052.0707701243, "stress_GPa": [[3.5226, -0.0539, 0.0113], [-0.0539, 2.1615, 0.0435], [0.0113, 0.0435, 0.3993]], "total_site_moment_bohr_magnetons": 0.0, "start_made_by": "relaxation in the learned potential PET-OMat", "start_angstrom": {"symbols": ["Mo", "Mo", "Mo", "Mo", "Mo", "Mo", "Mo", "Mo", "Mo", "Mo", "Mo", "Mo", "Mo", "Mo", "Mo", "Mo", "Mo", "Mo", "Mo", "Mo", "Mo", "Mo", "Mo", "Mo", "Mo", "Mo", "Mo", "Mo", "Mo", "Mo", "Mo", "Mo", "Mo", "Mo", "Mo", "Mo", "Mo", "Mo", "Mo", "Mo", "Mo", "Mo", "Al", "Mo", "Mo", "Mo", "Mo", "Mo", "Mo", "Mo", "Mo", "Mo", "Mo", "Mo", "Mo", "Mo", "Mo", "Mo", "Mo", "Mo", "Mo", "Mo", "Mo", "Mo", "Mo", "Mo", "Mo", "Mo", "Mo", "Mo", "Mo", "Mo", "Mo", "Mo", "Mo", "Mo", "Mo", "Mo", "Mo", "Mo", "Mo", "Mo", "Mo", "Mo", "Mo", "Mo", "Mo", "Mo", "Mo", "Mo", "Mo", "Mo", "Mo", "Mo", "Mo", "Mo", "Mo", "Mo", "Mo", "Mo", "Mo", "Mo", "Mo", "Mo", "Mo", "Mo", "Mo", "Mo"], "cell": [[9.4533, 0.0, 0.0], [0.0, 9.964653, 0.0], [0.0, 0.0, 18.447028]], "positions": [[1.54857, 3.237929, 14.531835], [3.217335, 1.244229, 15.444986], [3.21316, 4.254655, 16.452672], [1.639179, 2.246481, 17.456898], [0.060785, 0.268941, 18.437716], [3.198032, 3.264306, 0.970236], [1.667975, 1.265473, 1.994735], [1.546294, 4.25279, 2.912853], [3.530508, 2.199384, 4.158786], [1.968096, 0.283342, 13.340427], [2.390257, 3.230869, 12.139956], [0.718771, 1.237352, 11.219831], [3.87607, 4.245642, 10.214592], [2.296857, 2.238287, 9.210733], [0.719305, 0.257944, 8.235802], [3.877199, 3.232934, 7.234409], [2.294967, 1.261835, 6.226078], [2.397348, 4.233119, 5.298999], [3.123218, 8.218106, 14.533417], [4.790858, 6.224369, 15.449896], [4.787699, 9.235612, 16.45639], [3.218456, 7.224061, 17.462722], [1.638432, 5.248769, 18.437154], [4.784281, 8.255964, 1.001659], [3.227364, 6.244017, 2.007413], [3.104469, 9.228283, 2.928139], [5.111397, 7.189042, 4.101918], [3.54503, 5.2656, 13.335092], [3.963865, 8.215002, 12.139215], [2.294951, 6.218277, 11.220292], [5.450854, 9.229378, 10.212801], [3.871945, 7.220649, 9.212538], [2.297761, 5.238872, 8.233806], [5.451779, 8.215636, 7.235136], [3.87036, 6.239717, 6.230963], [3.961646, 9.216608, 5.315475], [4.702516, 3.231753, 14.547414], [6.367153, 1.24373, 15.445691], [6.362963, 4.255752, 16.448068], [4.792099, 2.233775, 17.497515], [3.195289, 0.253195, 18.414877], [6.39199, 3.276031, 0.95893], [4.80227, 1.30146, 1.960378], [4.707348, 4.205855, 2.894431], [6.713793, 2.245349, 4.126549], [5.119109, 0.2849, 13.335921], [5.541235, 3.232568, 12.140783], [3.870172, 1.237284, 11.219712], [7.02586, 4.245909, 10.21315], [5.448273, 2.238863, 9.207846], [3.871978, 0.258014, 8.235068], [7.024603, 3.237188, 7.228952], [5.443808, 1.261136, 6.216092], [5.542041, 4.256889, 5.302769], [6.273199, 8.218235, 14.532467], [7.941267, 6.224869, 15.455586], [7.942718, 9.233139, 16.460733], [6.365397, 7.225451, 17.461577], [4.788576, 5.265412, 18.436109], [7.934805, 8.221099, 0.994841], [6.367474, 6.254492, 2.003364], [6.265716, 9.219205, 2.942167], [8.266786, 7.204388, 4.104515], [6.69474, 5.268165, 13.334298], [7.11519, 8.215776, 12.138572], [5.445042, 6.22051, 11.220381], [8.601001, 9.230025, 10.210857], [7.023386, 7.221346, 9.21143], [5.44831, 5.239633, 8.236417], [8.601872, 8.215775, 7.230908], [7.022263, 6.245981, 6.225978], [7.114618, 9.233434, 5.302882], [7.849826, 3.238507, 14.531048], [0.065647, 1.240932, 15.451664], [0.062266, 4.252543, 16.460172], [7.945223, 2.244864, 17.456111], [6.382334, 0.251278, 18.414157], [0.065806, 3.238011, 0.990884], [7.910386, 1.264885, 1.998188], [7.852782, 4.254446, 2.909352], [0.395393, 2.214843, 4.109039], [8.268595, 0.285014, 13.339128], [8.692522, 3.232478, 12.13815], [7.02034, 1.238544, 11.219901], [0.724179, 4.24617, 10.213047], [8.597933, 2.23969, 9.210377], [7.022407, 0.261006, 8.233835], [0.723588, 3.234371, 7.233569], [8.598235, 1.264247, 6.22397], [8.697686, 4.249787, 5.302451], [-0.03217, 8.215042, 14.519764], [1.640158, 6.225552, 15.454194], [1.635658, 9.23435, 16.462805], [0.066239, 7.238321, 17.458229], [7.940603, 5.245895, 18.436402], [1.637719, 8.221725, 0.995179], [0.068404, 6.252878, 1.997574], [-0.031313, 9.246566, 2.910531], [1.964732, 7.193329, 4.111673], [0.392892, 5.266903, 13.335742], [0.813194, 8.213797, 12.137857], [8.596126, 6.22012, 11.219825], [2.300126, 9.228942, 10.212387], [0.720597, 7.221559, 9.211293], [8.599278, 5.241167, 8.233268], [2.295895, 8.214384, 7.234459], [0.719254, 6.244761, 6.230686], [0.811297, 9.231821, 5.302397]]}, "relaxed_by_dft_angstrom": {"symbols": ["Mo", "Mo", "Mo", "Mo", "Mo", "Mo", "Mo", "Mo", "Mo", "Mo", "Mo", "Mo", "Mo", "Mo", "Mo", "Mo", "Mo", "Mo", "Mo", "Mo", "Mo", "Mo", "Mo", "Mo", "Mo", "Mo", "Mo", "Mo", "Mo", "Mo", "Mo", "Mo", "Mo", "Mo", "Mo", "Mo", "Mo", "Mo", "Mo", "Mo", "Mo", "Mo", "Al", "Mo", "Mo", "Mo", "Mo", "Mo", "Mo", "Mo", "Mo", "Mo", "Mo", "Mo", "Mo", "Mo", "Mo", "Mo", "Mo", "Mo", "Mo", "Mo", "Mo", "Mo", "Mo", "Mo", "Mo", "Mo", "Mo", "Mo", "Mo", "Mo", "Mo", "Mo", "Mo", "Mo", "Mo", "Mo", "Mo", "Mo", "Mo", "Mo", "Mo", "Mo", "Mo", "Mo", "Mo", "Mo", "Mo", "Mo", "Mo", "Mo", "Mo", "Mo", "Mo", "Mo", "Mo", "Mo", "Mo", "Mo", "Mo", "Mo", "Mo", "Mo", "Mo", "Mo", "Mo", "Mo"], "cell": [[9.4533, 0.0, 0.0], [0.0, 9.964653, 0.0], [0.0, 0.0, 18.447028]], "positions": [[1.548082, 3.240907, 14.532981], [3.218828, 1.243086, 15.439712], [3.21306, 4.254384, 16.448083], [1.633275, 2.247945, 17.449642], [0.064004, 0.274537, 18.439414], [3.189373, 3.269142, 0.964219], [1.683024, 1.272329, 1.990144], [1.544774, 4.249891, 2.920151], [3.531882, 2.183263, 4.165964], [1.964397, 0.278983, 13.340627], [2.390366, 3.229774, 12.142488], [0.716075, 1.23582, 11.220897], [3.875857, 4.244036, 10.216394], [2.297577, 2.237683, 9.211234], [0.719481, 0.258969, 8.238829], [3.878363, 3.232348, 7.234156], [2.28593, 1.257486, 6.226629], [2.400255, 4.230632, 5.299392], [3.122983, 8.212746, 14.532266], [4.791457, 6.222252, 15.45238], [4.78718, 9.230075, 16.451456], [3.221378, 7.226161, 17.465621], [1.636143, 5.250631, 18.435213], [4.782347, 8.261628, 1.004887], [3.232316, 6.241966, 2.015385], [3.120263, 9.244929, 2.932299], [5.117071, 7.190811, 4.105369], [3.544351, 5.265171, 13.331882], [3.962717, 8.216675, 12.14081], [2.29133, 6.216192, 11.219253], [5.45062, 9.228945, 10.213396], [3.871072, 7.218714, 9.211485], [2.29702, 5.237454, 8.232124], [5.451854, 8.215167, 7.238912], [3.869166, 6.242798, 6.226542], [3.957821, 9.210551, 5.320196], [4.698708, 3.231045, 14.542105], [6.369449, 1.244934, 15.439193], [6.361373, 4.256997, 16.443308], [4.793679, 2.235456, 17.486809], [3.191641, 0.254533, 18.407732], [6.386275, 3.278262, 0.957741], [4.807498, 1.300352, 1.946161], [4.724612, 4.187155, 2.893588], [6.703467, 2.243023, 4.127932], [5.11559, 0.280385, 13.336805], [5.542711, 3.232311, 12.141262], [3.868141, 1.23532, 11.220816], [7.026128, 4.245127, 10.215309], [5.447628, 2.239674, 9.206925], [3.871527, 0.259546, 8.235688], [7.026433, 3.239206, 7.230561], [5.436772, 1.259162, 6.214031], [5.539035, 4.264424, 5.304971], [6.270531, 8.21653, 14.531345], [7.940352, 6.22484, 15.459239], [7.942444, 9.231627, 16.458274], [6.368323, 7.224066, 17.462202], [4.790247, 5.267844, 18.439856], [7.941404, 8.215119, 0.997786], [6.369564, 6.256462, 2.000192], [6.2792, 9.222475, 2.942886], [8.259011, 7.209924, 4.103998], [6.693885, 5.269722, 13.33191], [7.116385, 8.218892, 12.142326], [5.441679, 6.220493, 11.221193], [8.599337, 9.230315, 10.213574], [7.023396, 7.222093, 9.213788], [5.449198, 5.241625, 8.236972], [8.600531, 8.212907, 7.235733], [7.020652, 6.247691, 6.227349], [7.112695, 9.240677, 5.307925], [7.847386, 3.241068, 14.532495], [0.068851, 1.239987, 15.453315], [0.059904, 4.255116, 16.459181], [7.947486, 2.24387, 17.450198], [6.388975, 0.252716, 18.406606], [0.064813, 3.239729, 0.991617], [7.910028, 1.264908, 1.998395], [7.853988, 4.256717, 2.915267], [0.391183, 2.210176, 4.107394], [8.262625, 0.289896, 13.343766], [8.692606, 3.232587, 12.140259], [7.018042, 1.237056, 11.218697], [0.724096, 4.246075, 10.215848], [8.597802, 2.240881, 9.213312], [7.022193, 0.262174, 8.234705], [0.725582, 3.235874, 7.235223], [8.592729, 1.267901, 6.231132], [8.707797, 4.2455, 5.299191], [-0.032347, 8.212083, 14.51447], [1.640734, 6.224588, 15.455934], [1.632049, 9.23507, 16.455328], [0.070373, 7.242516, 17.458898], [7.942015, 5.244355, 18.434199], [1.641648, 8.219119, 1.000386], [0.072365, 6.250916, 1.997007], [-0.022346, 9.245578, 2.912256], [1.961275, 7.203725, 4.108846], [0.392483, 5.267098, 13.331652], [0.811553, 8.212625, 12.139877], [8.592123, 6.21951, 11.220125], [2.2991, 9.227983, 10.211923], [0.719111, 7.220908, 9.211524], [8.598925, 5.241518, 8.234307], [2.294832, 8.214124, 7.235101], [0.720073, 6.242913, 6.227765], [0.802528, 9.227631, 5.307995]]}}, {"cell": "clean Σ5(210) tilt boundary", "k_mesh": [4, 5, 2], "energy_eV": -417259.3642981963, "stress_GPa": [[2.1112, -0.0, -0.0], [-0.0, 2.8849, 0.6803], [-0.0, 0.6803, 0.0646]], "total_site_moment_bohr_magnetons": 0.0, "start_made_by": "relaxation in the learned potential PET-OMat", "start_angstrom": {"symbols": ["Mo", "Mo", "Mo", "Mo", "Mo", "Mo", "Mo", "Mo", "Mo", "Mo", "Mo", "Mo", "Mo", "Mo", "Mo", "Mo", "Mo", "Mo", "Mo", "Mo", "Mo", "Mo", "Mo", "Mo", "Mo", "Mo", "Mo", "Mo", "Mo", "Mo", "Mo", "Mo", "Mo", "Mo", "Mo", "Mo", "Mo", "Mo", "Mo", "Mo", "Mo", "Mo", "Mo", "Mo", "Mo", "Mo", "Mo", "Mo", "Mo", "Mo", "Mo", "Mo", "Mo", "Mo", "Mo", "Mo", "Mo", "Mo", "Mo", "Mo", "Mo", "Mo", "Mo", "Mo", "Mo", "Mo", "Mo", "Mo", "Mo", "Mo", "Mo", "Mo", "Mo", "Mo", "Mo", "Mo", "Mo", "Mo", "Mo", "Mo", "Mo", "Mo", "Mo", "Mo"], "cell": [[9.4533, 0.0, 0.0], [0.0, 7.046074, -0.0], [0.0, -3.053299, 20.233088]], "positions": [[2.997783, 3.640136, 15.778866], [1.420515, 1.489416, 16.31053], [2.972782, -0.55738, 17.06934], [1.408091, 4.330616, 17.81642], [2.986838, 2.212335, 18.487894], [1.411616, 0.116367, 19.184777], [2.984653, -1.9943, 19.892651], [1.409103, 5.977842, 0.371061], [2.987166, 3.867176, 1.078935], [1.411288, 1.771207, 1.775817], [2.983641, -0.347074, 2.447291], [1.397232, 4.540922, 3.194372], [2.996065, 2.494126, 3.953182], [1.422233, 0.343406, 4.484846], [1.345103, -1.209489, 15.034734], [1.476311, 3.193314, 13.77445], [9.368434, 0.974636, 13.608447], [1.586668, -1.137845, 12.573951], [9.403434, 3.758377, 11.776877], [1.529087, 1.619054, 11.233586], [9.423526, -0.430827, 10.546249], [1.545776, 4.414369, 9.717463], [9.406837, 2.364488, 9.030125], [1.525684, 0.225165, 8.486834], [0.011118, 5.121387, 7.689761], [1.490684, 3.008906, 6.655264], [9.354061, 0.790228, 6.489261], [2.920653, 5.193031, 5.228978], [6.148883, 3.640136, 15.778866], [4.571615, 1.489416, 16.31053], [6.123882, -0.55738, 17.06934], [4.559191, 4.330616, 17.81642], [6.137938, 2.212335, 18.487894], [4.562716, 0.116367, 19.184777], [6.135753, -1.9943, 19.892651], [4.560203, 5.977842, 0.371061], [6.138266, 3.867176, 1.078935], [4.562388, 1.771207, 1.775817], [6.134741, -0.347074, 2.447291], [4.548332, 4.540922, 3.194372], [6.147165, 2.494126, 3.953182], [4.573333, 0.343406, 4.484846], [4.496203, -1.209489, 15.034734], [4.627411, 3.193314, 13.77445], [3.066234, 0.974636, 13.608447], [4.737768, -1.137845, 12.573951], [3.101234, 3.758377, 11.776877], [4.680187, 1.619054, 11.233586], [3.121326, -0.430827, 10.546249], [4.696876, 4.414369, 9.717463], [3.104637, 2.364488, 9.030125], [4.676784, 0.225165, 8.486834], [3.162218, 5.121387, 7.689761], [4.641784, 3.008906, 6.655264], [3.051861, 0.790228, 6.489261], [6.071753, 5.193031, 5.228978], [9.299983, 3.640136, 15.778866], [7.722715, 1.489416, 16.31053], [9.274982, -0.55738, 17.06934], [7.710291, 4.330616, 17.81642], [9.289038, 2.212335, 18.487894], [7.713816, 0.116367, 19.184777], [9.286853, -1.9943, 19.892651], [7.711303, 5.977842, 0.371061], [9.289366, 3.867176, 1.078935], [7.713488, 1.771207, 1.775817], [9.285841, -0.347074, 2.447291], [7.699432, 4.540922, 3.194372], [9.298265, 2.494126, 3.953182], [7.724433, 0.343406, 4.484846], [7.647303, -1.209489, 15.034734], [7.778511, 3.193314, 13.77445], [6.217334, 0.974636, 13.608447], [7.888868, -1.137845, 12.573951], [6.252334, 3.758377, 11.776877], [7.831287, 1.619054, 11.233586], [6.272426, -0.430827, 10.546249], [7.847976, 4.414369, 9.717463], [6.255737, 2.364488, 9.030125], [7.827884, 0.225165, 8.486834], [6.313318, 5.121387, 7.689761], [7.792884, 3.008906, 6.655264], [6.202961, 0.790228, 6.489261], [9.222853, 5.193031, 5.228978]]}, "relaxed_by_dft_angstrom": {"symbols": ["Mo", "Mo", "Mo", "Mo", "Mo", "Mo", "Mo", "Mo", "Mo", "Mo", "Mo", "Mo", "Mo", "Mo", "Mo", "Mo", "Mo", "Mo", "Mo", "Mo", "Mo", "Mo", "Mo", "Mo", "Mo", "Mo", "Mo", "Mo", "Mo", "Mo", "Mo", "Mo", "Mo", "Mo", "Mo", "Mo", "Mo", "Mo", "Mo", "Mo", "Mo", "Mo", "Mo", "Mo", "Mo", "Mo", "Mo", "Mo", "Mo", "Mo", "Mo", "Mo", "Mo", "Mo", "Mo", "Mo", "Mo", "Mo", "Mo", "Mo", "Mo", "Mo", "Mo", "Mo", "Mo", "Mo", "Mo", "Mo", "Mo", "Mo", "Mo", "Mo", "Mo", "Mo", "Mo", "Mo", "Mo", "Mo", "Mo", "Mo", "Mo", "Mo", "Mo", "Mo"], "cell": [[9.4533, 0.0, 0.0], [0.0, 7.046074, 0.0], [0.0, -3.053299, 20.233088]], "positions": [[2.954539, 3.603822, 15.80185], [1.395892, 1.450351, 16.31299], [2.915157, -0.58458, 17.067866], [1.364966, 4.325785, 17.814678], [2.950247, 2.198098, 18.488725], [1.375812, 0.106427, 19.184645], [2.944017, -1.994581, 19.902513], [1.368467, 5.978123, 0.361198], [2.951362, 3.877115, 1.079066], [1.374697, 1.785444, 1.774987], [2.940516, -0.342243, 2.449033], [1.339607, 4.568123, 3.195846], [2.971442, 2.533191, 3.950722], [1.378989, 0.37972, 4.461862], [1.226199, -1.214053, 15.004457], [1.498674, 3.257589, 13.785637], [9.393061, 1.011698, 13.588055], [1.709827, -1.13447, 12.574357], [9.481789, 3.753177, 11.771745], [1.596245, 1.622353, 11.228971], [9.508416, -0.436899, 10.548384], [1.630666, 4.420441, 9.715327], [9.473995, 2.361189, 9.034741], [1.604039, 0.230365, 8.491966], [0.134277, 5.118012, 7.689355], [1.515311, 2.971844, 6.675657], [9.376424, 0.725953, 6.478075], [2.801749, 5.197595, 5.259254], [6.105639, 3.603822, 15.80185], [4.546992, 1.450351, 16.31299], [6.066257, -0.58458, 17.067866], [4.516066, 4.325785, 17.814678], [6.101347, 2.198098, 18.488725], [4.526912, 0.106427, 19.184645], [6.095117, -1.994581, 19.902513], [4.519567, 5.978123, 0.361198], [6.102462, 3.877115, 1.079066], [4.525797, 1.785444, 1.774987], [6.091616, -0.342243, 2.449033], [4.490707, 4.568123, 3.195846], [6.122542, 2.533191, 3.950722], [4.530089, 0.37972, 4.461862], [4.377299, -1.214053, 15.004457], [4.649774, 3.257589, 13.785637], [3.090861, 1.011698, 13.588055], [4.860927, -1.13447, 12.574357], [3.179589, 3.753177, 11.771745], [4.747345, 1.622353, 11.228971], [3.206216, -0.436899, 10.548384], [4.781766, 4.420441, 9.715327], [3.171795, 2.361189, 9.034741], [4.755139, 0.230365, 8.491966], [3.285377, 5.118012, 7.689355], [4.666411, 2.971844, 6.675657], [3.074224, 0.725953, 6.478075], [5.952849, 5.197595, 5.259254], [9.256739, 3.603822, 15.80185], [7.698092, 1.450351, 16.31299], [9.217357, -0.58458, 17.067866], [7.667166, 4.325785, 17.814678], [9.252447, 2.198098, 18.488725], [7.678012, 0.106427, 19.184645], [9.246217, -1.994581, 19.902513], [7.670667, 5.978123, 0.361198], [9.253562, 3.877115, 1.079066], [7.676897, 1.785444, 1.774987], [9.242716, -0.342243, 2.449033], [7.641807, 4.568123, 3.195846], [9.273642, 2.533191, 3.950722], [7.681189, 0.37972, 4.461862], [7.528399, -1.214053, 15.004457], [7.800874, 3.257589, 13.785637], [6.241961, 1.011698, 13.588055], [8.012027, -1.13447, 12.574357], [6.330689, 3.753177, 11.771745], [7.898445, 1.622353, 11.228971], [6.357316, -0.436899, 10.548384], [7.932866, 4.420441, 9.715327], [6.322895, 2.361189, 9.034741], [7.906239, 0.230365, 8.491966], [6.436477, 5.118012, 7.689355], [7.817511, 2.971844, 6.675657], [6.225324, 0.725953, 6.478075], [9.103949, 5.197595, 5.259254]]}}, {"cell": "Σ5(210) tilt boundary with one Al", "site": "in place of one Mo, 0.2 Å from site 1, 12 neighbours at 2.56–3.19 Å and the next at 4.19", "energy_from_the_grain_eV": -0.445, "k_mesh": [4, 5, 2], "energy_eV": -412833.2649612699, "stress_GPa": [[2.1334, 0.0205, -0.1434], [0.0205, 2.9778, 0.3312], [-0.1434, 0.3312, 0.6748]], "total_site_moment_bohr_magnetons": 0.0, "start_made_by": "relaxation in the learned potential PET-OMat", "start_angstrom": {"symbols": ["Mo", "Mo", "Mo", "Mo", "Mo", "Mo", "Mo", "Mo", "Mo", "Mo", "Mo", "Mo", "Mo", "Mo", "Mo", "Mo", "Mo", "Mo", "Mo", "Mo", "Mo", "Mo", "Mo", "Mo", "Mo", "Mo", "Al", "Mo", "Mo", "Mo", "Mo", "Mo", "Mo", "Mo", "Mo", "Mo", "Mo", "Mo", "Mo", "Mo", "Mo", "Mo", "Mo", "Mo", "Mo", "Mo", "Mo", "Mo", "Mo", "Mo", "Mo", "Mo", "Mo", "Mo", "Mo", "Mo", "Mo", "Mo", "Mo", "Mo", "Mo", "Mo", "Mo", "Mo", "Mo", "Mo", "Mo", "Mo", "Mo", "Mo", "Mo", "Mo", "Mo", "Mo", "Mo", "Mo", "Mo", "Mo", "Mo", "Mo", "Mo", "Mo", "Mo", "Mo"], "cell": [[9.4533, 0.0, 0.0], [0.0, 7.046074, 0.0], [0.0, -3.053299, 20.233088]], "positions": [[2.948614, 3.579406, 15.819319], [1.389017, 1.424973, 16.317212], [2.897166, -0.615128, 17.088692], [1.351414, 4.298452, 17.830416], [2.937338, 2.16881, 18.502072], [1.360806, 0.07846, 19.198541], [2.92638, -2.02683, 19.923632], [1.349121, 5.944879, 0.382992], [2.931256, 3.848519, 1.091106], [1.357405, 1.751564, 1.790769], [2.918236, -0.376355, 2.467244], [1.313176, 4.535713, 3.226498], [2.947222, 2.500807, 3.949821], [1.372749, 0.346497, 4.483051], [1.197312, -1.214899, 15.00164], [1.513204, 3.281253, 13.790686], [9.415488, 1.032599, 13.576219], [1.748194, -1.108704, 12.575835], [9.513911, 3.767909, 11.755217], [1.625692, 1.650735, 11.227963], [9.54678, -0.397966, 10.543365], [1.667849, 4.450806, 9.714259], [9.50446, 2.393297, 8.958798], [1.644919, 0.281079, 8.501684], [0.207105, 5.191807, 7.717358], [1.530752, 3.054365, 6.663207], [9.3641, 0.83753, 6.487674], [2.764437, 5.188374, 5.27466], [6.102413, 3.580751, 15.819313], [4.540767, 1.424015, 16.318515], [6.051722, -0.614609, 17.08747], [4.504007, 4.298995, 17.825266], [6.08831, 2.168058, 18.501665], [4.513546, 0.075451, 19.196491], [6.079492, -2.029018, 19.918721], [4.501291, 5.941283, 0.365629], [6.085917, 3.847541, 1.091111], [4.505875, 1.751552, 1.783815], [6.068986, -0.379271, 2.466267], [4.465972, 4.53525, 3.207921], [6.100291, 2.502134, 3.941549], [4.515013, 0.34978, 4.480018], [4.347654, -1.216818, 15.00793], [4.665494, 3.274209, 13.793486], [3.112876, 1.02967, 13.575691], [4.90896, -1.109683, 12.599931], [3.209389, 3.782365, 11.779111], [4.778664, 1.646328, 11.236614], [3.245804, -0.413613, 10.543714], [4.825449, 4.448194, 9.727027], [3.206496, 2.395265, 9.04423], [4.788404, 0.25998, 8.497555], [3.345172, 5.157411, 7.706193], [4.677155, 3.013055, 6.73675], [3.107466, 0.774155, 6.489926], [5.899484, 5.19576, 5.284282], [9.252649, 3.581281, 15.820515], [7.693397, 1.425677, 16.318059], [9.20116, -0.614579, 17.083715], [7.655655, 4.299388, 17.829621], [9.239271, 2.165269, 18.506998], [7.665698, 0.077793, 19.199097], [9.230941, -2.02652, 19.920016], [7.655917, 5.945548, 0.380886], [9.235038, 3.840536, 1.117026], [7.658182, 1.751369, 1.786096], [9.22384, -0.363958, 2.478723], [7.621397, 4.534045, 3.229713], [9.256938, 2.490331, 4.01355], [7.650865, 0.350048, 4.465472], [7.495421, -1.212743, 15.000872], [7.820685, 3.280379, 13.792278], [6.267081, 1.03163, 13.578067], [8.06186, -1.114795, 12.574799], [6.363421, 3.777651, 11.777921], [7.931869, 1.648772, 11.23157], [6.393396, -0.413504, 10.55061], [7.977072, 4.448449, 9.716241], [6.363607, 2.394058, 9.032066], [7.924492, 0.266347, 8.509766], [6.500412, 5.158594, 7.707457], [7.783946, 3.088874, 6.28244], [6.218641, 0.774651, 6.480472], [9.052161, 5.233712, 5.287676]]}, "relaxed_by_dft_angstrom": {"symbols": ["Mo", "Mo", "Mo", "Mo", "Mo", "Mo", "Mo", "Mo", "Mo", "Mo", "Mo", "Mo", "Mo", "Mo", "Mo", "Mo", "Mo", "Mo", "Mo", "Mo", "Mo", "Mo", "Mo", "Mo", "Mo", "Mo", "Al", "Mo", "Mo", "Mo", "Mo", "Mo", "Mo", "Mo", "Mo", "Mo", "Mo", "Mo", "Mo", "Mo", "Mo", "Mo", "Mo", "Mo", "Mo", "Mo", "Mo", "Mo", "Mo", "Mo", "Mo", "Mo", "Mo", "Mo", "Mo", "Mo", "Mo", "Mo", "Mo", "Mo", "Mo", "Mo", "Mo", "Mo", "Mo", "Mo", "Mo", "Mo", "Mo", "Mo", "Mo", "Mo", "Mo", "Mo", "Mo", "Mo", "Mo", "Mo", "Mo", "Mo", "Mo", "Mo", "Mo", "Mo"], "cell": [[9.4533, 0.0, 0.0], [0.0, 7.046074, 0.0], [0.0, -3.053299, 20.233088]], "positions": [[2.953844, 3.580845, 15.817563], [1.39088, 1.425075, 16.313788], [2.901833, -0.610911, 17.086675], [1.352255, 4.296477, 17.831729], [2.936661, 2.166918, 18.503115], [1.36023, 0.076878, 19.197315], [2.924226, -2.030916, 19.915712], [1.35, 5.941698, 0.387085], [2.928629, 3.840394, 1.093211], [1.354916, 1.745714, 1.791247], [2.922518, -0.378849, 2.462756], [1.319144, 4.516751, 3.238154], [2.9468, 2.481351, 3.946758], [1.388105, 0.323231, 4.489904], [1.218172, -1.227065, 15.007154], [1.514845, 3.26322, 13.788432], [9.406449, 1.025717, 13.573431], [1.722655, -1.105446, 12.571908], [9.509216, 3.775157, 11.756275], [1.624041, 1.657426, 11.219917], [9.53859, -0.39317, 10.546762], [1.668501, 4.450665, 9.714691], [9.502352, 2.401253, 8.951444], [1.629835, 0.283622, 8.495526], [0.194271, 5.215031, 7.704861], [1.531116, 3.089146, 6.634728], [9.364348, 0.917807, 6.492733], [2.798854, 5.177941, 5.271809], [6.10847, 3.582958, 15.81919], [4.545687, 1.423839, 16.317422], [6.057563, -0.611621, 17.088133], [4.504631, 4.298159, 17.82689], [6.087909, 2.167529, 18.503433], [4.511709, 0.074811, 19.193038], [6.077916, -2.033508, 19.918551], [4.501594, 5.939234, 0.372816], [6.08434, 3.841187, 1.093866], [4.504718, 1.748021, 1.785421], [6.073967, -0.382768, 2.470629], [4.479323, 4.526285, 3.212884], [6.095844, 2.482537, 3.947332], [4.519198, 0.338186, 4.487274], [4.375127, -1.229169, 15.009439], [4.669064, 3.261871, 13.793541], [3.106235, 1.018928, 13.569214], [4.881605, -1.106671, 12.593376], [3.205489, 3.794717, 11.781796], [4.777809, 1.657397, 11.233723], [3.238343, -0.4077, 10.544636], [4.821714, 4.449309, 9.725519], [3.204939, 2.402378, 9.043797], [4.777089, 0.265179, 8.497526], [3.336615, 5.174995, 7.713777], [4.680412, 3.029608, 6.714167], [3.097311, 0.781906, 6.498729], [5.905073, 5.203715, 5.279092], [9.25787, 3.585399, 15.819594], [7.697326, 1.425144, 16.317412], [9.205919, -0.61088, 17.082782], [7.656679, 4.297036, 17.834085], [9.237362, 2.165139, 18.510859], [7.66444, 0.074656, 19.20169], [9.2297, -2.028897, 19.916736], [7.655708, 5.939521, 0.388633], [9.232345, 3.832279, 1.121411], [7.655681, 1.742494, 1.792736], [9.230289, -0.369858, 2.474875], [7.633243, 4.514346, 3.237804], [9.252049, 2.459577, 4.026526], [7.667552, 0.323351, 4.480512], [7.520885, -1.227292, 15.007187], [7.827014, 3.262448, 13.793051], [6.264151, 1.031212, 13.572093], [8.030854, -1.111727, 12.569054], [6.363959, 3.790811, 11.782155], [7.930904, 1.658583, 11.225435], [6.385303, -0.403924, 10.552761], [7.972963, 4.447849, 9.701505], [6.355627, 2.393329, 9.037152], [7.914509, 0.274613, 8.502568], [6.47566, 5.162508, 7.707177], [7.771268, 3.118734, 6.285697], [6.22344, 0.777722, 6.491809], [9.0855, 5.253002, 5.284648]]}}, {"cell": "Σ5(210) tilt boundary with one Al", "site": "in place of one Mo, 0.1 Å from site 3, 12 neighbours at 2.58–3.28 Å and the next at 3.79", "energy_from_the_grain_eV": -0.234, "k_mesh": [4, 5, 2], "energy_eV": -412833.057619826, "stress_GPa": [[2.1235, 0.0324, 0.2688], [0.0324, 3.0157, 0.578], [0.2688, 0.578, -0.193]], "total_site_moment_bohr_magnetons": 0.0, "start_made_by": "relaxation in the learned potential PET-OMat", "start_angstrom": {"symbols": ["Mo", "Mo", "Mo", "Mo", "Mo", "Mo", "Mo", "Mo", "Mo", "Mo", "Mo", "Mo", "Mo", "Mo", "Mo", "Mo", "Mo", "Mo", "Mo", "Mo", "Mo", "Mo", "Mo", "Mo", "Mo", "Mo", "Mo", "Mo", "Mo", "Mo", "Mo", "Mo", "Mo", "Mo", "Mo", "Mo", "Mo", "Mo", "Mo", "Mo", "Mo", "Mo", "Mo", "Mo", "Mo", "Mo", "Mo", "Mo", "Mo", "Mo", "Mo", "Mo", "Mo", "Mo", "Mo", "Al", "Mo", "Mo", "Mo", "Mo", "Mo", "Mo", "Mo", "Mo", "Mo", "Mo", "Mo", "Mo", "Mo", "Mo", "Mo", "Mo", "Mo", "Mo", "Mo", "Mo", "Mo", "Mo", "Mo", "Mo", "Mo", "Mo", "Mo", "Mo"], "cell": [[9.4533, 0.0, 0.0], [0.0, 7.046074, 0.0], [0.0, -3.053299, 20.233088]], "positions": [[2.964651, 3.597376, 15.811893], [1.406147, 1.44315, 16.312977], [2.930909, -0.592509, 17.077428], [1.379908, 4.315393, 17.820801], [2.966372, 2.188684, 18.497522], [1.39233, 0.097018, 19.181535], [2.961246, -2.000839, 19.90835], [1.386392, 5.972381, 0.369389], [2.965083, 3.867577, 1.085042], [1.392366, 1.779158, 1.780981], [2.959229, -0.346299, 2.451147], [1.365799, 4.566333, 3.201924], [2.987608, 2.523197, 3.954849], [1.392432, 0.384255, 4.473705], [1.252511, -1.217867, 15.009991], [1.495423, 3.263318, 13.789057], [9.386136, 1.014832, 13.585512], [1.676527, -1.125158, 12.577285], [9.467933, 3.760927, 11.782051], [1.575895, 1.631245, 11.229743], [9.483233, -0.426885, 10.547182], [1.603008, 4.428698, 9.717876], [9.451867, 2.369638, 9.036796], [1.583543, 0.23849, 8.485569], [0.087415, 5.126199, 7.68649], [1.502188, 2.99867, 6.67152], [9.369529, 0.753404, 6.483817], [2.818963, 5.221067, 5.250167], [6.114921, 3.597209, 15.809388], [4.557352, 1.443229, 16.319325], [6.082577, -0.595369, 17.081307], [4.531043, 4.31774, 17.822352], [6.116292, 2.190048, 18.494538], [4.543924, 0.098441, 19.193949], [6.110918, -2.009122, 19.923537], [4.536164, 5.969611, 0.367678], [6.117292, 3.873697, 1.082236], [4.543768, 1.777194, 1.784201], [6.110193, -0.361554, 2.480774], [4.508887, 4.556924, 3.197146], [6.137558, 2.54364, 3.95178], [4.546903, 0.362231, 4.466999], [4.404984, -1.215342, 15.013361], [4.643755, 3.262237, 13.793315], [3.083593, 1.014108, 13.584358], [4.825, -1.12606, 12.579519], [3.158228, 3.761777, 11.781395], [4.727191, 1.633811, 11.232049], [3.181441, -0.425709, 10.550013], [4.75714, 4.435177, 9.726736], [3.151023, 2.370213, 9.036988], [4.733838, 0.246586, 8.49227], [3.247333, 5.126609, 7.697619], [4.660714, 2.993065, 6.683985], [3.076689, 0.752935, 6.482277], [6.028635, 5.153073, 5.260049], [9.2656, 3.597686, 15.811227], [7.707845, 1.44336, 16.318161], [9.233969, -0.592144, 17.075363], [7.681673, 4.31852, 17.820684], [9.267195, 2.188738, 18.496555], [7.692791, 0.098527, 19.191684], [9.261899, -2.000112, 19.906442], [7.688007, 5.971308, 0.362725], [9.272818, 3.867899, 1.083321], [7.692725, 1.776313, 1.779782], [9.26285, -0.344375, 2.446919], [7.676715, 4.55629, 3.176315], [9.291158, 2.522372, 3.951216], [7.695783, 0.370618, 4.464949], [7.550178, -1.21463, 15.010437], [7.798944, 3.262803, 13.793152], [6.234416, 1.020452, 13.600314], [7.983723, -1.126671, 12.576642], [6.312972, 3.761233, 11.784026], [7.879078, 1.633646, 11.231925], [6.332959, -0.422365, 10.566889], [7.903829, 4.432746, 9.725376], [6.301815, 2.35853, 9.038703], [7.883996, 0.241521, 8.491667], [6.3829, 5.152801, 7.801533], [7.804754, 2.99624, 6.688336], [6.21649, 0.703491, 6.459816], [9.162083, 5.221788, 5.233859]]}, "relaxed_by_dft_angstrom": {"symbols": ["Mo", "Mo", "Mo", "Mo", "Mo", "Mo", "Mo", "Mo", "Mo", "Mo", "Mo", "Mo", "Mo", "Mo", "Mo", "Mo", "Mo", "Mo", "Mo", "Mo", "Mo", "Mo", "Mo", "Mo", "Mo", "Mo", "Mo", "Mo", "Mo", "Mo", "Mo", "Mo", "Mo", "Mo", "Mo", "Mo", "Mo", "Mo", "Mo", "Mo", "Mo", "Mo", "Mo", "Mo", "Mo", "Mo", "Mo", "Mo", "Mo", "Mo", "Mo", "Mo", "Mo", "Mo", "Mo", "Al", "Mo", "Mo", "Mo", "Mo", "Mo", "Mo", "Mo", "Mo", "Mo", "Mo", "Mo", "Mo", "Mo", "Mo", "Mo", "Mo", "Mo", "Mo", "Mo", "Mo", "Mo", "Mo", "Mo", "Mo", "Mo", "Mo", "Mo", "Mo"], "cell": [[9.4533, 0.0, 0.0], [0.0, 7.046074, 0.0], [0.0, -3.053299, 20.233088]], "positions": [[2.957561, 3.599445, 15.813024], [1.396989, 1.442118, 16.30561], [2.914781, -0.592424, 17.077139], [1.365344, 4.314308, 17.818059], [2.954349, 2.186703, 18.497551], [1.381945, 0.09585, 19.181197], [2.9475, -2.006559, 19.906785], [1.375234, 5.972007, 0.363825], [2.951638, 3.861188, 1.080149], [1.383018, 1.774335, 1.783004], [2.947767, -0.351383, 2.454616], [1.368636, 4.560012, 3.201397], [2.972732, 2.51218, 3.960981], [1.386216, 0.369297, 4.471496], [1.231393, -1.220882, 15.008774], [1.502674, 3.25608, 13.788054], [9.391501, 1.013944, 13.592268], [1.705531, -1.125726, 12.581851], [9.483385, 3.765815, 11.781311], [1.593384, 1.630558, 11.235505], [9.500838, -0.426028, 10.550253], [1.615796, 4.431703, 9.728061], [9.466203, 2.370064, 9.041356], [1.591652, 0.239125, 8.490508], [0.108625, 5.126936, 7.682949], [1.521068, 2.996934, 6.711324], [9.370222, 0.759207, 6.491451], [2.818156, 5.224528, 5.264221], [6.107678, 3.599627, 15.809066], [4.545261, 1.442933, 16.315707], [6.066036, -0.592422, 17.072553], [4.515665, 4.315702, 17.821434], [6.102073, 2.189096, 18.490483], [4.530695, 0.094691, 19.190622], [6.098949, -2.008539, 19.917105], [4.522736, 5.967858, 0.366053], [6.103915, 3.865717, 1.069526], [4.533713, 1.770822, 1.786015], [6.104555, -0.374071, 2.481212], [4.508191, 4.543971, 3.192714], [6.121116, 2.53928, 3.930579], [4.552298, 0.335094, 4.473324], [4.37509, -1.222298, 15.011444], [4.653218, 3.250868, 13.794635], [3.090659, 1.016169, 13.584028], [4.850101, -1.122391, 12.587024], [3.177417, 3.767781, 11.780306], [4.744461, 1.632381, 11.232978], [3.198315, -0.421365, 10.551532], [4.776182, 4.43859, 9.72612], [3.167176, 2.36788, 9.040171], [4.749375, 0.240309, 8.486418], [3.229862, 5.13488, 7.708463], [4.682364, 3.010923, 6.700905], [3.07451, 0.773634, 6.479806], [6.093088, 5.174788, 5.223541], [9.258649, 3.600772, 15.808802], [7.697981, 1.443231, 16.312382], [9.21731, -0.59048, 17.071367], [7.667021, 4.317377, 17.816888], [9.253519, 2.187445, 18.493978], [7.68001, 0.097141, 19.184322], [9.251023, -2.001697, 19.900905], [7.675541, 5.972591, 0.354398], [9.258874, 3.864236, 1.078698], [7.680145, 1.771887, 1.771422], [9.262867, -0.344354, 2.439478], [7.677289, 4.545834, 3.141985], [9.278367, 2.508306, 3.954371], [7.701988, 0.344978, 4.459176], [7.533975, -1.220771, 15.009239], [7.802992, 3.25251, 13.793815], [6.238873, 1.017149, 13.627719], [8.009666, -1.125507, 12.580452], [6.327092, 3.760141, 11.78596], [7.899044, 1.628239, 11.235597], [6.352196, -0.418005, 10.578], [7.916052, 4.432967, 9.727811], [6.315224, 2.370036, 9.046771], [7.882793, 0.231615, 8.493631], [6.376058, 5.183431, 7.790353], [7.819718, 3.021858, 6.739089], [6.207949, 0.807917, 6.449947], [9.160111, 5.204344, 5.224726]]}}, {"cell": "Σ5(210) tilt boundary with one Al", "site": "in place of one Mo, 0.1 Å from site 4, 12 neighbours at 2.57–3.23 Å and the next at 3.81", "energy_from_the_grain_eV": -0.202, "k_mesh": [4, 5, 2], "energy_eV": -412833.0206699104, "stress_GPa": [[2.1768, -0.0254, 0.2763], [-0.0254, 2.8175, 0.2202], [0.2763, 0.2202, -0.614]], "total_site_moment_bohr_magnetons": 0.0, "start_made_by": "relaxation in the learned potential PET-OMat", "start_angstrom": {"symbols": ["Mo", "Mo", "Mo", "Mo", "Mo", "Mo", "Mo", "Mo", "Mo", "Mo", "Mo", "Mo", "Mo", "Mo", "Mo", "Mo", "Mo", "Mo", "Mo", "Mo", "Mo", "Mo", "Mo", "Mo", "Al", "Mo", "Mo", "Mo", "Mo", "Mo", "Mo", "Mo", "Mo", "Mo", "Mo", "Mo", "Mo", "Mo", "Mo", "Mo", "Mo", "Mo", "Mo", "Mo", "Mo", "Mo", "Mo", "Mo", "Mo", "Mo", "Mo", "Mo", "Mo", "Mo", "Mo", "Mo", "Mo", "Mo", "Mo", "Mo", "Mo", "Mo", "Mo", "Mo", "Mo", "Mo", "Mo", "Mo", "Mo", "Mo", "Mo", "Mo", "Mo", "Mo", "Mo", "Mo", "Mo", "Mo", "Mo", "Mo", "Mo", "Mo", "Mo", "Mo"], "cell": [[9.4533, 0.0, 0.0], [0.0, 7.046074, 0.0], [0.0, -3.053299, 20.233088]], "positions": [[2.990788, 3.5784, 15.822061], [1.433743, 1.424498, 16.318198], [2.975088, -0.620235, 17.092071], [1.414184, 4.290008, 17.832698], [2.996672, 2.159345, 18.498767], [1.422208, 0.066936, 19.197375], [2.993643, -2.039958, 19.918844], [1.417849, 5.930498, 0.375546], [2.999287, 3.831774, 1.087086], [1.421857, 1.733774, 1.785636], [2.989071, -0.388738, 2.463627], [1.399749, 4.520571, 3.215996], [3.008318, 2.4761, 3.946536], [1.413016, 0.320888, 4.49475], [1.3405, -1.214203, 15.022662], [1.478232, 3.302719, 13.798338], [9.36039, 1.041191, 13.545564], [1.57648, -1.081506, 12.589125], [9.414082, 3.806869, 11.791528], [1.521102, 1.678004, 11.237081], [9.420615, -0.391267, 10.534911], [1.550017, 4.47183, 9.754767], [9.402858, 2.44897, 9.026211], [1.538092, 0.293544, 8.511877], [0.005618, 5.127813, 7.735981], [1.491173, 3.038783, 6.276705], [9.358094, 0.740452, 6.51314], [2.918972, 5.178046, 5.278267], [6.140808, 3.5784, 15.822061], [4.584474, 1.424224, 16.320129], [6.127746, -0.620235, 17.092071], [4.565925, 4.290437, 17.832783], [6.148283, 2.159345, 18.498767], [4.573268, 0.068968, 19.200026], [6.143193, -2.039958, 19.918844], [4.568418, 5.929974, 0.37469], [6.147249, 3.831774, 1.087086], [4.572477, 1.733897, 1.785249], [6.142779, -0.388738, 2.463627], [4.551417, 4.518282, 3.209209], [6.16063, 2.4761, 3.946536], [4.565798, 0.326261, 4.491682], [4.490074, -1.214202, 15.028183], [4.631444, 3.294812, 13.807119], [3.057568, 1.051299, 13.591528], [4.732268, -1.081224, 12.590969], [3.113445, 3.802388, 11.790172], [4.676208, 1.678313, 11.239794], [3.119548, -0.374835, 10.56846], [4.693965, 4.484889, 9.741663], [3.099397, 2.420995, 9.038811], [4.687432, 0.292128, 8.504496], [3.164588, 5.190603, 7.745393], [4.63374, 3.047535, 6.788856], [3.058336, 0.777898, 6.489456], [6.061176, 5.178046, 5.278267], [9.292448, 3.577768, 15.82472], [7.735205, 1.424498, 16.318198], [9.278067, -0.618963, 17.090151], [7.717666, 4.290008, 17.832698], [9.299127, 2.156836, 18.500558], [7.724328, 0.066936, 19.197375], [9.295068, -2.040207, 19.910839], [7.718987, 5.930498, 0.375546], [9.299918, 3.829625, 1.092388], [7.723097, 1.733774, 1.785636], [9.292575, -0.387824, 2.456339], [7.703085, 4.520571, 3.215996], [9.311124, 2.456201, 3.939368], [7.71858, 0.320888, 4.49475], [7.639648, -1.214203, 15.022662], [7.784656, 3.302719, 13.798338], [6.209912, 1.051299, 13.591528], [7.888056, -1.081506, 12.589125], [6.261419, 3.802388, 11.790172], [7.831314, 1.678004, 11.237081], [6.268383, -0.374835, 10.56846], [7.837913, 4.47183, 9.754767], [6.25302, 2.420995, 9.038811], [7.836772, 0.293544, 8.511877], [6.299948, 5.190603, 7.745393], [7.776307, 3.038783, 6.276705], [6.204552, 0.777898, 6.489456], [9.216724, 5.193836, 5.197569]]}, "relaxed_by_dft_angstrom": {"symbols": ["Mo", "Mo", "Mo", "Mo", "Mo", "Mo", "Mo", "Mo", "Mo", "Mo", "Mo", "Mo", "Mo", "Mo", "Mo", "Mo", "Mo", "Mo", "Mo", "Mo", "Mo", "Mo", "Mo", "Mo", "Al", "Mo", "Mo", "Mo", "Mo", "Mo", "Mo", "Mo", "Mo", "Mo", "Mo", "Mo", "Mo", "Mo", "Mo", "Mo", "Mo", "Mo", "Mo", "Mo", "Mo", "Mo", "Mo", "Mo", "Mo", "Mo", "Mo", "Mo", "Mo", "Mo", "Mo", "Mo", "Mo", "Mo", "Mo", "Mo", "Mo", "Mo", "Mo", "Mo", "Mo", "Mo", "Mo", "Mo", "Mo", "Mo", "Mo", "Mo", "Mo", "Mo", "Mo", "Mo", "Mo", "Mo", "Mo", "Mo", "Mo", "Mo", "Mo", "Mo"], "cell": [[9.4533, 0.0, 0.0], [0.0, 7.046074, 0.0], [0.0, -3.053299, 20.233088]], "positions": [[2.959374, 3.560431, 15.828822], [1.407214, 1.404141, 16.318696], [2.911159, -0.638428, 17.091363], [1.370246, 4.275149, 17.836577], [2.957355, 2.140521, 18.497978], [1.385974, 0.048592, 19.194708], [2.954215, -2.056055, 19.911959], [1.379466, 5.913551, 0.374951], [2.959477, 3.812067, 1.0873], [1.383461, 1.708759, 1.783912], [2.959445, -0.401572, 2.459414], [1.370913, 4.500215, 3.209436], [2.967728, 2.433874, 3.937691], [1.390999, 0.283748, 4.515322], [1.204932, -1.229472, 15.008985], [1.511745, 3.284454, 13.808172], [9.391868, 1.043159, 13.532724], [1.690947, -1.065667, 12.585366], [9.476328, 3.837019, 11.818806], [1.583319, 1.700996, 11.239861], [9.497826, -0.385797, 10.524574], [1.628378, 4.49293, 9.757747], [9.46685, 2.46972, 9.07157], [1.584811, 0.308135, 8.503214], [0.040638, 5.143554, 7.749577], [1.494657, 3.08079, 6.209367], [9.383031, 0.8932, 6.532263], [2.905435, 5.169001, 5.24103], [6.112317, 3.570448, 15.824028], [4.554169, 1.407043, 16.314998], [6.062512, -0.635382, 17.088452], [4.521003, 4.275442, 17.835151], [6.109233, 2.142566, 18.494394], [4.536072, 0.052845, 19.193148], [6.100336, -2.058516, 19.912675], [4.531563, 5.910757, 0.375694], [6.106678, 3.81085, 1.082772], [4.538307, 1.712051, 1.781985], [6.112189, -0.406655, 2.464946], [4.531748, 4.495807, 3.208306], [6.134083, 2.440702, 3.937612], [4.547553, 0.302777, 4.501593], [4.359396, -1.22822, 15.02017], [4.654539, 3.28478, 13.815151], [3.087264, 1.0484, 13.580724], [4.844627, -1.062836, 12.601707], [3.177265, 3.828174, 11.798357], [4.738086, 1.698473, 11.241367], [3.197547, -0.354524, 10.568814], [4.767658, 4.505789, 9.747675], [3.158433, 2.44679, 9.039642], [4.742959, 0.300457, 8.516576], [3.266024, 5.229301, 7.728776], [4.662648, 3.076081, 6.800221], [3.072791, 0.836647, 6.508554], [6.004587, 5.176693, 5.273731], [9.264792, 3.559157, 15.831216], [7.705706, 1.409664, 16.314868], [9.217103, -0.633585, 17.093633], [7.672742, 4.27616, 17.834978], [9.25915, 2.141323, 18.502583], [7.686037, 0.050467, 19.194149], [9.253652, -2.058444, 19.904201], [7.681241, 5.913883, 0.376323], [9.260127, 3.811195, 1.088435], [7.68661, 1.711381, 1.784674], [9.260797, -0.396048, 2.45362], [7.685482, 4.501489, 3.21002], [9.279971, 2.43612, 3.923263], [7.705747, 0.280427, 4.509128], [7.533838, -1.21716, 15.019062], [7.808197, 3.302345, 13.813055], [6.236748, 1.059578, 13.607479], [7.99207, -1.06764, 12.587654], [6.32042, 3.824349, 11.803067], [7.896173, 1.700789, 11.253585], [6.338911, -0.351841, 10.578145], [7.904392, 4.494576, 9.794453], [6.310025, 2.434507, 9.042425], [7.88694, 0.310419, 8.519906], [6.410898, 5.217247, 7.752566], [7.762116, 3.101611, 6.179224], [6.207473, 0.806531, 6.502229], [9.204517, 5.222193, 5.195234]]}}, {"cell": "Σ5(210) tilt boundary with one Al", "site": "interstitial, 10 neighbours at 2.46–2.91 Å and the next at 3.98", "energy_from_the_grain_eV": -0.152, "k_mesh": [4, 5, 2], "energy_eV": -417800.43550266523, "stress_GPa": [[-1.1131, -0.0765, 0.993], [-0.0765, 1.1985, 0.6386], [0.993, 0.6386, -3.176]], "total_site_moment_bohr_magnetons": 0.0, "start_made_by": "relaxation in the learned potential PET-OMat", "start_angstrom": {"symbols": ["Mo", "Mo", "Mo", "Mo", "Mo", "Mo", "Mo", "Mo", "Mo", "Mo", "Mo", "Mo", "Mo", "Mo", "Mo", "Mo", "Mo", "Mo", "Mo", "Mo", "Mo", "Mo", "Mo", "Mo", "Mo", "Mo", "Mo", "Mo", "Mo", "Mo", "Mo", "Mo", "Mo", "Mo", "Mo", "Mo", "Mo", "Mo", "Mo", "Mo", "Mo", "Mo", "Mo", "Mo", "Mo", "Mo", "Mo", "Mo", "Mo", "Mo", "Mo", "Mo", "Mo", "Mo", "Mo", "Mo", "Mo", "Mo", "Mo", "Mo", "Mo", "Mo", "Mo", "Mo", "Mo", "Mo", "Mo", "Mo", "Mo", "Mo", "Mo", "Mo", "Mo", "Mo", "Mo", "Mo", "Mo", "Mo", "Mo", "Mo", "Mo", "Mo", "Mo", "Mo", "Al"], "cell": [[9.4533, 0.0, 0.0], [0.0, 7.046074, 0.0], [0.0, -3.053299, 20.233088]], "positions": [[2.984808, 3.706601, 15.77587], [1.423936, 1.538523, 16.32829], [2.968538, -0.488115, 17.037736], [1.409347, 4.427883, 17.789528], [2.991771, 2.308001, 18.461929], [1.412957, 0.207461, 19.15069], [2.989113, -1.884464, 19.863753], [1.407091, 6.104313, 0.294481], [2.994772, 3.975978, 0.995224], [1.413151, 1.904155, 1.731222], [2.987964, -0.216674, 2.383173], [1.416687, 4.708432, 2.986648], [3.006515, 2.675009, 3.961945], [1.439824, 0.523991, 4.389857], [1.314067, -1.17557, 14.996397], [1.466314, 3.184852, 13.812164], [9.360731, 0.904658, 13.534871], [1.609389, -1.254482, 12.562501], [9.420563, 3.635947, 11.809871], [1.531579, 1.491692, 11.273148], [9.428935, -0.54745, 10.5908], [1.560351, 4.281972, 9.784512], [9.400203, 2.232367, 9.078576], [1.541779, 0.102489, 8.503982], [0.056218, 5.005057, 7.870037], [1.514111, 2.854599, 6.808912], [9.364672, 0.695994, 6.471315], [2.911797, 5.150391, 5.214715], [6.138976, 3.701327, 15.784323], [4.58155, 1.543613, 16.331707], [6.124157, -0.490502, 17.053406], [4.562642, 4.430325, 17.779977], [6.147655, 2.303359, 18.479357], [4.575639, 0.208687, 19.146465], [6.142757, -1.886207, 19.887086], [4.571216, 6.107633, 0.296342], [6.167974, 3.980943, 1.050596], [4.575151, 1.905102, 1.730783], [6.134892, -0.248531, 2.427916], [4.531146, 4.708696, 2.989055], [6.153443, 2.672592, 3.946245], [4.538723, 0.524685, 4.389458], [4.486322, -1.164248, 14.96899], [4.634003, 3.203203, 13.811233], [3.04868, 0.954478, 13.978673], [4.728451, -1.2538, 12.544095], [3.110672, 3.604085, 11.810998], [4.677813, 1.486836, 11.28978], [3.123402, -0.565578, 10.556479], [4.683854, 4.277645, 9.785108], [3.105026, 2.208704, 9.068934], [4.686462, 0.103247, 8.504993], [3.161826, 4.99055, 7.710288], [4.601111, 2.855567, 6.81485], [3.05785, 0.527244, 6.461945], [5.397948, 5.13053, 5.323967], [9.285579, 3.694761, 15.796426], [7.732977, 1.537205, 16.333214], [9.26956, -0.491186, 17.062136], [7.710749, 4.418202, 17.812772], [9.290212, 2.300227, 18.482309], [7.719227, 0.210634, 19.170849], [9.287003, -1.8855, 19.887296], [7.716043, 6.086912, 0.369545], [9.271804, 3.979339, 1.053514], [7.719668, 1.921766, 1.761802], [9.293102, -0.247447, 2.427586], [7.699197, 4.699954, 3.371669], [9.31415, 2.671518, 3.948452], [7.715834, 0.531808, 4.350754], [7.635751, -1.177315, 15.011081], [7.796205, 3.189468, 13.817135], [6.217736, 0.955005, 13.979092], [7.887724, -1.25205, 12.573988], [6.270118, 3.616149, 11.815871], [7.828601, 1.498677, 11.280128], [6.271329, -0.54585, 10.590981], [7.848304, 4.296792, 9.794138], [6.260113, 2.230065, 9.082809], [7.841656, 0.13489, 8.529929], [6.262986, 5.005863, 7.876042], [7.783046, 2.946881, 6.621176], [6.203174, 0.697299, 6.471639], [9.87981, 5.127217, 5.318627], [7.759778, -1.337294, 6.100678]]}, "relaxed_by_dft_angstrom": {"symbols": ["Mo", "Mo", "Mo", "Mo", "Mo", "Mo", "Mo", "Mo", "Mo", "Mo", "Mo", "Mo", "Mo", "Mo", "Mo", "Mo", "Mo", "Mo", "Mo", "Mo", "Mo", "Mo", "Mo", "Mo", "Mo", "Mo", "Mo", "Mo", "Mo", "Mo", "Mo", "Mo", "Mo", "Mo", "Mo", "Mo", "Mo", "Mo", "Mo", "Mo", "Mo", "Mo", "Mo", "Mo", "Mo", "Mo", "Mo", "Mo", "Mo", "Mo", "Mo", "Mo", "Mo", "Mo", "Mo", "Mo", "Mo", "Mo", "Mo", "Mo", "Mo", "Mo", "Mo", "Mo", "Mo", "Mo", "Mo", "Mo", "Mo", "Mo", "Mo", "Mo", "Mo", "Mo", "Mo", "Mo", "Mo", "Mo", "Mo", "Mo", "Mo", "Mo", "Mo", "Mo", "Al"], "cell": [[9.4533, 0.0, 0.0], [0.0, 7.046074, 0.0], [0.0, -3.053299, 20.233088]], "positions": [[2.948994, 3.753083, 15.753254], [1.389419, 1.587953, 16.326269], [2.9447, -0.455506, 17.033104], [1.384409, 4.445814, 17.781256], [2.972128, 2.333245, 18.455715], [1.398622, 0.22734, 19.152367], [2.984981, -1.866872, 19.854069], [1.407317, 6.121742, 0.296694], [2.997953, 3.987063, 0.992013], [1.421189, 1.903738, 1.738351], [3.013651, -0.205891, 2.376905], [1.456989, 4.693311, 2.96762], [3.017487, 2.654066, 3.954564], [1.475998, 0.47886, 4.414793], [1.258258, -1.148437, 15.012924], [1.432427, 3.176328, 13.791286], [9.343463, 0.879298, 13.566451], [1.692215, -1.279004, 12.598076], [9.415581, 3.615191, 11.799012], [1.52525, 1.448536, 11.279316], [9.448884, -0.569486, 10.598228], [1.539717, 4.260822, 9.792943], [9.401055, 2.207304, 9.095872], [1.511957, 0.068834, 8.494156], [-0.025352, 4.990629, 7.86397], [1.529649, 2.878986, 6.826626], [9.369111, 0.744288, 6.472322], [3.042352, 5.202219, 5.167375], [6.107139, 3.75034, 15.765219], [4.544733, 1.595374, 16.329983], [6.095056, -0.458051, 17.052853], [4.536906, 4.447566, 17.775683], [6.126882, 2.33226, 18.472164], [4.563038, 0.228477, 19.148178], [6.137058, -1.873669, 19.880883], [4.566846, 6.123559, 0.300806], [6.167357, 3.989392, 1.041158], [4.580099, 1.906671, 1.734571], [6.16044, -0.244065, 2.424849], [4.57583, 4.689701, 2.984171], [6.170183, 2.667403, 3.93082], [4.589298, 0.496369, 4.409395], [4.425411, -1.142466, 14.993432], [4.607401, 3.193598, 13.79867], [3.016748, 0.965052, 13.992339], [4.804321, -1.272426, 12.578538], [3.112561, 3.568533, 11.797483], [4.674245, 1.438335, 11.28596], [3.134335, -0.593741, 10.565019], [4.671369, 4.252468, 9.79647], [3.098658, 2.187065, 9.082381], [4.665689, 0.068115, 8.497651], [3.098489, 4.997735, 7.71077], [4.621111, 2.880468, 6.829901], [3.06863, 0.622875, 6.467583], [5.511192, 5.108509, 5.297026], [9.247651, 3.733468, 15.77164], [7.690395, 1.581486, 16.336066], [9.244409, -0.461966, 17.048922], [7.688885, 4.433991, 17.809024], [9.271502, 2.325319, 18.471536], [7.706937, 0.22846, 19.168783], [9.285457, -1.873813, 19.879275], [7.71758, 6.097882, 0.367622], [9.276632, 3.986204, 1.044165], [7.726257, 1.923312, 1.759521], [9.3178, -0.242755, 2.426047], [7.744039, 4.687611, 3.326626], [9.333736, 2.657575, 3.930157], [7.751515, 0.517636, 4.379653], [7.578767, -1.158071, 15.039574], [7.759728, 3.144614, 13.803956], [6.19167, 0.947182, 14.021656], [7.953447, -1.278881, 12.582067], [6.269939, 3.584584, 11.811045], [7.827819, 1.461566, 11.277636], [6.28866, -0.572589, 10.596436], [7.834411, 4.272696, 9.784083], [6.248238, 2.203801, 9.099281], [7.814256, 0.099037, 8.513061], [6.197641, 4.98702, 7.874872], [7.797098, 2.910869, 6.732554], [6.219671, 0.748351, 6.473453], [10.042732, 5.053951, 5.288003], [7.791661, -1.369654, 6.060627]]}}], "run_times": ["r²SCAN equation of state in the DFT code (1 atoms): 13 s on 16 vCPUs (Intel Xeon).", "vibrations with the learned potential PET-OMat (128 atoms): 84 s on 16 vCPUs (AMD EPYC).", "search for sites, and vibrations, with the learned potential PET-OMat, 4 runs (84 to 128 atoms): 76 to 237 s each on 16 vCPUs (AMD EPYC).", "r²SCAN relaxation, 11 runs (84 to 128 atoms): 46 to 1,772 s each on 16 vCPUs (AMD EPYC, Intel Xeon).", "search for the boundary's structure with the learned potential PET-OMat, 3 runs (84 to 108 atoms): 34 to 50 s each on 16 vCPUs (AMD EPYC).", "r²SCAN relaxation, 4 runs (96 atoms): 144 to 444 s each on 60 vCPUs (AMD EPYC)."]}